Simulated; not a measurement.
{"series": "On fluorides and fluorinated surfaces, a metal atom takes 2 NMe₂ in exchange for the surface's halide", "what_changes": "the surface", "about": "These values are gathered from the members' own records, and the series may have further members that aren't given here. A pair of members is compared in the methods that have both. The methods disagree on it if two put it in opposite orders, each by more than any stated margin, and it's otherwise too close to tell if one is within that margin. Signs are counted likewise. A percentage is null where the mean size is within the margin. Agreement between methods doesn't show that they're right.", "quantities": [{"quantity": "the energy to take up the last ligand from its acid, in eV", "methods_and_checks": ["A model of a step in thermal atomic layer etching. Materials and reagents are varied systematically, so this pair needn't be a known or workable etch. Each value is the energy of its equation's right side less the left, so a large positive one is a very unfavourable step. What isn't in square brackets is a gas. Each gas is the one written molecule, though some would condense or form dimers, as those of Al and Ga do strongly. Plane-wave PAW DFT, with no zero-point terms. Learned potentials proposed the structures, r²SCAN+rVV10 converged them, and any other method is a single point on those. RPBE has no dispersion term, so can put a state that dispersion binds, as it does a large adsorbed molecule, far too high. This sort missed our check against the temperatures at which chlorosilanes and TiCl₄ begin to etch fluoride powders, which tests only an order. Over 17 cases, the energy of an atom's whole removal from one flat face in r²SCAN+rVV10 put 28 of 38 like pairs (74%) in the measured order, where the mark was 75% and chance gives 50%. Those cases rest on seven slabs, and no other ligand or sort of surface was tested. With two or more ligands on the atom, one search alone can miss a far lower form. "], "members": [{"member": "BaF₂(111)", "note": "[Ba with 1 NMe₂] + HNMe₂ → [Ba with 2 NMe₂] + HF. With 1 NMe₂, a ligand is mainly bonded to a neighbouring Ba atom. NMe₂ is dimethylamide.", "r²SCAN+rVV10": 2.14, "HSE06-D3(BJ)": 2.08, "rev-vdW-DF2": 2.15, "RPBE": 2.75, "ωB97M-V": 2.14}, {"member": "CaF₂(111)", "note": "[Ca with 1 NMe₂] + HNMe₂ → [Ca with 2 NMe₂] + HF. NMe₂ is dimethylamide. By a learned potential, the surface with 2 NMe₂ on its Ca atom and 2 F fewer is metastable by about 1.0 eV.", "r²SCAN+rVV10": 2.17, "HSE06-D3(BJ)": 2.06, "rev-vdW-DF2": 2.17, "RPBE": 2.75, "ωB97M-V": 2.18}, {"member": "CdF₂(111)", "note": "[Cd with 1 NMe₂] + HNMe₂ → [Cd with 2 NMe₂] + HF. NMe₂ is dimethylamide. By a learned potential, the surface with 2 NMe₂ on its Cd atom and 2 F fewer is metastable by about 2.3 eV.", "r²SCAN+rVV10": 1.14, "HSE06-D3(BJ)": 1.04, "rev-vdW-DF2": 1.01}, {"member": "CrF₃(01-12) at its fivefold site", "note": "[Cr with 1 NMe₂] + HNMe₂ → [Cr with 2 NMe₂] + HF. In r²SCAN+rVV10 another spin of the surface lies within 0.3 eV, which the other methods didn't calculate and may prefer. On the surface one NMe₂ is more a radical than an anion. In the surface with 1 NMe₂ on its Cr atom and 1 F fewer, the gap has all but closed in r²SCAN+rVV10, and the methods can differ much over that. NMe₂ is dimethylamide. HSE06-D3(BJ) and rev-vdW-DF2 are less sure here. Its own record lists a doubt.", "r²SCAN+rVV10": 0.61, "HSE06-D3(BJ)": 1.13, "rev-vdW-DF2": 0.63}, {"member": "GaF₃(01-12) at its fivefold site", "note": "[Ga with 1 NMe₂] + HNMe₂ → [Ga with 2 NMe₂] + HF. With 2 NMe₂, the Ga atom has moved 3.9 Å from its site, and is already partly removed. NMe₂ is dimethylamide. By a learned potential, the surface with 2 NMe₂ on its Ga atom and 2 F fewer is metastable by about 2.4 eV.", "r²SCAN+rVV10": 0.62, "HSE06-D3(BJ)": 0.46, "rev-vdW-DF2": 0.29, "RPBE": 0.68, "ωB97M-V": 0.49}, {"member": "GaF₃(01-12) at its sixfold site", "note": "[Ga with 1 NMe₂] + HNMe₂ → [Ga with 2 NMe₂] + HF. With 2 NMe₂, the Ga atom has moved 3.2 Å from its site, and is already partly removed. NMe₂ is dimethylamide. By a learned potential, the surface with 2 NMe₂ on its Ga atom and 2 F fewer is metastable by about 1.8 eV.", "r²SCAN+rVV10": 0.33, "HSE06-D3(BJ)": 0.1, "rev-vdW-DF2": -0.01, "ωB97M-V": 0.2}, {"member": "GaF₃(01-12) with one added GaF₃ unit", "note": "[Ga with 1 NMe₂] + HNMe₂ → [Ga with 2 NMe₂] + HF. NMe₂ is dimethylamide. By a learned potential, the surface with 1 NMe₂ on its Ga atom and 1 F fewer is metastable by about 1.0 eV.", "r²SCAN+rVV10": -0.27, "HSE06-D3(BJ)": -0.31, "rev-vdW-DF2": -0.36, "ωB97M-V": -0.34}, {"member": "GaN(0001), with three F for every four top Ga atoms", "note": "[Ga with 1 NMe₂] + HNMe₂ → [Ga with 2 NMe₂] + HF. With 1 NMe₂, 5 of the surface's own F have gone to new sites, and that state's energy includes this, on which the methods can differ much. With 2 NMe₂, 6 of the surface's own F have gone to new sites, and that state's energy includes this, on which the methods can differ much. NMe₂ is dimethylamide. Its own record lists a doubt.", "r²SCAN+rVV10": 0.36, "HSE06-D3(BJ)": 0.33, "rev-vdW-DF2": 0.36, "RPBE": 1.19, "ωB97M-V": 0.31}, {"member": "HfF₄(-111)", "note": "[Hf with 1 NMe₂] + HNMe₂ → [Hf with 2 NMe₂] + HF. NMe₂ is dimethylamide. By a learned potential, the surface with 2 NMe₂ on its Hf atom and 2 F fewer is metastable by about 0.4 eV. This slab ends otherwise than ZrF₄'s of the same face, with two terminal F on the site for one, so their difference isn't the element's.", "r²SCAN+rVV10": 0.94, "rev-vdW-DF2": 0.91, "RPBE": 1.31, "ωB97M-V": 0.91}, {"member": "HfF₄(100)", "note": "[Hf with 1 NMe₂] + HNMe₂ → [Hf with 2 NMe₂] + HF. NMe₂ is dimethylamide. By a learned potential, the surface with 2 NMe₂ on its Hf atom and 2 F fewer is metastable by about 0.3 eV.", "r²SCAN+rVV10": 0.99, "HSE06-D3(BJ)": 0.99, "rev-vdW-DF2": 1.0, "RPBE": 1.77, "ωB97M-V": 0.92}, {"member": "HfF₄(100) with one added HfF₄ unit", "note": "[Hf with 1 NMe₂] + HNMe₂ → [Hf with 2 NMe₂] + HF. It starts from a rebuilt surface, 0.09 eV below the prepared one in r²SCAN+rVV10, in which the Hf atom has 6 F as neighbours. HSE06-D3(BJ), rev-vdW-DF2 and above all RPBE put the prepared surface below the rebuilt one, which shifts their values wherever only one side is rebuilt. With 1 NMe₂, the Hf atom has moved 2.2 Å from its place in the rebuilt surface. With 2 NMe₂, the Hf atom has moved 2.1 Å from its place in the rebuilt surface. NMe₂ is dimethylamide.", "r²SCAN+rVV10": 0.67, "HSE06-D3(BJ)": 0.62, "rev-vdW-DF2": 0.65, "RPBE": 1.24, "ωB97M-V": 0.62}, {"member": "InF₃(01-12)", "note": "[In with 1 NMe₂] + HNMe₂ → [In with 2 NMe₂] + HF. NMe₂ is dimethylamide.", "HSE06-D3(BJ)": 0.79, "rev-vdW-DF2": 0.77, "RPBE": 1.59, "ωB97M-V": 0.78}, {"member": "LaF₃(0001)", "note": "[La with 1 NMe₂] + HNMe₂ → [La with 2 NMe₂] + HF. NMe₂ is dimethylamide. By a learned potential, the surface with 2 NMe₂ on its La atom and 2 F fewer is metastable by about 0.5 eV.", "r²SCAN+rVV10": 1.74, "rev-vdW-DF2": 1.71, "RPBE": 2.36, "ωB97M-V": 1.75}, {"member": "MgF₂(110)", "note": "[Mg with 1 NMe₂] + HNMe₂ → [Mg with 2 NMe₂] + HF. With 2 NMe₂, the Mg atom has moved 3.4 Å from its site, and is already partly removed. NMe₂ is dimethylamide. By a learned potential, the surface with 2 NMe₂ on its Mg atom and 2 F fewer is metastable by about 0.8 eV.", "r²SCAN+rVV10": 2.63, "HSE06-D3(BJ)": 2.43, "rev-vdW-DF2": 2.44, "RPBE": 2.62, "ωB97M-V": 2.54}, {"member": "NiF₂(110)", "note": "[Ni with 1 NMe₂] + HNMe₂ → [Ni with 2 NMe₂] + HF. With 2 NMe₂, the Ni atom has moved 3.2 Å from its site, and is already partly removed. NMe₂ is dimethylamide. HSE06-D3(BJ), RPBE and rev-vdW-DF2 are less sure here. Its own record lists a doubt.", "r²SCAN+rVV10": 1.46, "HSE06-D3(BJ)": 1.42, "rev-vdW-DF2": 0.94, "RPBE": 1.31}, {"member": "ScF₃(100) at its fivefold site", "note": "[Sc with 1 NMe₂] + HNMe₂ → [Sc with 2 NMe₂] + HF. NMe₂ is dimethylamide. By a learned potential, the surface with 2 NMe₂ on its Sc atom and 2 F fewer is metastable by about 0.5 eV. Its own record lists a doubt.", "r²SCAN+rVV10": 1.53, "HSE06-D3(BJ)": 1.55, "rev-vdW-DF2": 1.6, "RPBE": 2.38, "ωB97M-V": 1.53}, {"member": "ScF₃(100) at its sixfold site", "note": "[Sc with 1 NMe₂] + HNMe₂ → [Sc with 2 NMe₂] + HF. NMe₂ is dimethylamide. By a learned potential, the surface with 2 NMe₂ on its Sc atom and 2 F fewer is metastable by about 0.2 eV. Its own record lists a doubt.", "r²SCAN+rVV10": 1.34, "HSE06-D3(BJ)": 1.31, "rev-vdW-DF2": 1.37, "RPBE": 2.03, "ωB97M-V": 1.34}, {"member": "SnF₄(001)", "note": "[Sn with 1 NMe₂] + HNMe₂ → [Sn with 2 NMe₂] + HF. NMe₂ is dimethylamide. By a learned potential, the surface with 2 NMe₂ on its Sn atom and 2 F fewer is metastable by about 1.8 eV.", "r²SCAN+rVV10": 0.46, "HSE06-D3(BJ)": 0.47, "rev-vdW-DF2": 0.31, "RPBE": 1.15}, {"member": "SrF₂(111)", "note": "[Sr with 1 NMe₂] + HNMe₂ → [Sr with 2 NMe₂] + HF. NMe₂ is dimethylamide.", "r²SCAN+rVV10": 2.19, "HSE06-D3(BJ)": 2.08, "rev-vdW-DF2": 2.18, "RPBE": 2.71, "ωB97M-V": 2.18}, {"member": "YF₃(010)", "note": "[Y with 1 NMe₂] + HNMe₂ → [Y with 2 NMe₂] + HF. NMe₂ is dimethylamide.", "r²SCAN+rVV10": 1.52, "HSE06-D3(BJ)": 1.46, "rev-vdW-DF2": 1.51, "RPBE": 2.26}, {"member": "ZnF₂(110)", "note": "[Zn with 1 NMe₂] + HNMe₂ → [Zn with 2 NMe₂] + HF. With 2 NMe₂, the Zn atom has moved 3.0 Å from its site, and is already partly removed. NMe₂ is dimethylamide. By a learned potential, the surface with 2 NMe₂ on its Zn atom and 2 F fewer is metastable by about 1.8 eV.", "r²SCAN+rVV10": 1.03, "HSE06-D3(BJ)": 0.73, "rev-vdW-DF2": 0.65, "RPBE": 0.51, "ωB97M-V": 1.01}, {"member": "amorphous AlF₃", "note": "[Al with 1 NMe₂] + HNMe₂ → [Al with 2 NMe₂] + HF. With 2 NMe₂, 1 of the surface's own F has gone to a new site, and that state's energy includes this, on which the methods can differ much. NMe₂ is dimethylamide. Its own record lists a doubt.", "r²SCAN+rVV10": 0.71, "HSE06-D3(BJ)": 0.6, "rev-vdW-DF2": 0.71, "RPBE": 1.44, "ωB97M-V": 0.62}, {"member": "amorphous AlOF", "note": "[Al with 1 NMe₂] + HNMe₂ → [Al with 2 NMe₂] + HF. It starts from a rebuilt surface, 0.21 eV below the prepared one in r²SCAN+rVV10, in which the Al atom has 4 F and 2 O as neighbours. An O and an F have also traded sites about 5 Å from that atom, which gives 0.05 eV of that gain. With 2 NMe₂, 1 of the surface's own O has changed site. That state's energy includes this, on which the methods can differ much. NMe₂ is dimethylamide. Its own record lists a doubt.", "r²SCAN+rVV10": 1.05, "HSE06-D3(BJ)": 0.96, "rev-vdW-DF2": 0.89, "RPBE": 1.36, "ωB97M-V": 0.96}, {"member": "amorphous Al₂O₃ with 7.2 F per nm²", "note": "[Al with 1 NMe₂] + HNMe₂ → [Al with 2 NMe₂] + HF. With 1 NMe₂, the Al atom has moved 3.0 Å from its site. With 2 NMe₂, the Al atom has moved 2.9 Å from its site. NMe₂ is dimethylamide. The whole face can rebuild to a lower form. Its own record lists a doubt.", "HSE06-D3(BJ)": 0.95, "rev-vdW-DF2": 1.01, "RPBE": 1.49, "ωB97M-V": 0.97}, {"member": "amorphous HfF₄", "note": "[Hf with 1 NMe₂] + HNMe₂ → [Hf with 2 NMe₂] + HF. NMe₂ is dimethylamide. Its own record lists a doubt.", "r²SCAN+rVV10": 0.84, "RPBE": 1.6, "ωB97M-V": 0.79}, {"member": "amorphous HfOF₂", "note": "[Hf with 1 NMe₂] + HNMe₂ → [Hf with 2 NMe₂] + HF. It starts from a rebuilt surface, 0.24 eV below the prepared one in r²SCAN+rVV10, in which the Hf atom has moved 2.1 Å and has 6 F and 1 O as neighbours. With 1 NMe₂, 1 of the surface's own F has gone to a new site, and that state's energy includes this, on which the methods can differ much. With 2 NMe₂, 1 of the surface's own F has gone to a new site, and that state's energy includes this, on which the methods can differ much. NMe₂ is dimethylamide. Its own record lists a doubt.", "r²SCAN+rVV10": 0.74, "HSE06-D3(BJ)": 0.68, "RPBE": 1.56, "ωB97M-V": 0.68}, {"member": "amorphous HfO₂ with 6.7 F per nm²", "note": "[Hf with 1 NMe₂] + HNMe₂ → [Hf with 2 NMe₂] + HF. It starts from a rebuilt surface, 0.21 eV below the prepared one in r²SCAN+rVV10, in which the Hf atom has 5 F and 1 O as neighbours. An O and an F beside that atom have traded sites. NMe₂ is dimethylamide. The whole face can rebuild to a lower form. Its own record lists a doubt.", "r²SCAN+rVV10": 0.92, "HSE06-D3(BJ)": 0.82, "rev-vdW-DF2": 0.91, "RPBE": 1.52, "ωB97M-V": 0.85}, {"member": "amorphous ZrF₄", "note": "[Zr with 1 NMe₂] + HNMe₂ → [Zr with 2 NMe₂] + HF. NMe₂ is dimethylamide. By a learned potential, the surface with 2 NMe₂ on its Zr atom and 2 F fewer is metastable by about 0.6 eV. Its own record lists a doubt.", "r²SCAN+rVV10": 1.15, "HSE06-D3(BJ)": 1.05, "rev-vdW-DF2": 1.14, "RPBE": 1.96, "ωB97M-V": 1.16}, {"member": "fluorinated anatase TiO₂(101), with 10.3 F per nm²", "note": "[Ti with 1 NMe₂] + HNMe₂ → [Ti with 2 NMe₂] + HF. NMe₂ is dimethylamide. By a learned potential, the surface with 2 NMe₂ on its Ti atom and 2 F fewer is metastable by about 0.6 eV.", "r²SCAN+rVV10": 1.12, "HSE06-D3(BJ)": 1.01, "rev-vdW-DF2": 1.14, "RPBE": 2.19}, {"member": "fluorinated bixbyite In₂O₃(111), with 3.4 F per nm²", "note": "[In with 1 NMe₂] + HNMe₂ → [In with 2 NMe₂] + HF. NMe₂ is dimethylamide. By a learned potential, the surface with 2 NMe₂ on its In atom and 2 F fewer is metastable by about 0.9 eV.", "r²SCAN+rVV10": 1.18, "rev-vdW-DF2": 1.1, "RPBE": 1.79, "ωB97M-V": 1.12}, {"member": "fluorinated bixbyite Y₂O₃(111), with 3.1 F per nm²", "note": "[Y with 1 NMe₂] + HNMe₂ → [Y with 2 NMe₂] + HF. NMe₂ is dimethylamide. By a learned potential, the surface with 2 NMe₂ on its Y atom and 2 F fewer is metastable by about 1.0 eV.", "r²SCAN+rVV10": 2.12, "HSE06-D3(BJ)": 1.95, "rev-vdW-DF2": 2.09, "RPBE": 2.78, "ωB97M-V": 2.09}, {"member": "fluorinated monoclinic HfO₂(-111), with 18.3 F per nm²", "note": "[Hf with 1 NMe₂] + HNMe₂ → [Hf with 2 NMe₂] + HF. It starts from a rebuilt surface, 1.19 eV below the prepared one in r²SCAN+rVV10, in which the Hf atom has already come out onto the surface, 6.3 Å from its site, and has 6 F as neighbours. An O and an F have also traded sites 8 Å from that atom, which gives 0.2 eV of that gain. With 1 NMe₂, 1 of the surface's own O has changed site. That state's energy includes this, on which the methods can differ much. With 1 NMe₂, the Hf atom has moved 6.5 Å from its place in the rebuilt surface. With 2 NMe₂, 1 of the surface's own O has changed site. That state's energy includes this, on which the methods can differ much. With 2 NMe₂, the Hf atom has sunk back towards the slab, which undoes part of the rebuilding. NMe₂ is dimethylamide. The whole face can rebuild to a lower form. Its own record lists a doubt.", "r²SCAN+rVV10": 0.91, "HSE06-D3(BJ)": 0.7, "rev-vdW-DF2": 0.82, "ωB97M-V": 0.94}, {"member": "fluorinated monoclinic ZrO₂(-111), with 18.0 F per nm²", "note": "[Zr with 1 NMe₂] + HNMe₂ → [Zr with 2 NMe₂] + HF. It starts from a rebuilt surface, 0.85 eV below the prepared one in r²SCAN+rVV10, in which the Zr atom has already come out onto the surface, 6.4 Å from its site, and has 6 F as neighbours. An O and an F have also traded sites 8 Å from that atom, which gives 0.2 eV of that gain. With 1 NMe₂, 1 of the surface's own O has changed site. That state's energy includes this, on which the methods can differ much. With 1 NMe₂, the Zr atom has moved 6.5 Å from its place in the rebuilt surface. With 2 NMe₂, 1 of the surface's own O has changed site. That state's energy includes this, on which the methods can differ much. With 2 NMe₂, the Zr atom has sunk back towards the slab, which undoes part of the rebuilding. NMe₂ is dimethylamide. The whole face can rebuild to a lower form. Its own record lists a doubt.", "r²SCAN+rVV10": 0.89, "HSE06-D3(BJ)": 0.59, "rev-vdW-DF2": 0.8, "ωB97M-V": 0.92}, {"member": "fluorinated rutile SnO₂(110), with 9.3 F per nm²", "note": "One of its states wasn't found as a sound minimum, though it may have one."}, {"member": "fluorinated wurtzite ZnO(10-10), with 11.9 F per nm²", "note": "[Zn with 1 NMe₂] + HNMe₂ → [Zn with 2 NMe₂] + HF. With 1 NMe₂, 1 of the surface's own O has changed site. That state's energy includes this, on which the methods can differ much. With 2 NMe₂, 1 of the surface's own O has changed site. That state's energy includes this, on which the methods can differ much. NMe₂ is dimethylamide. The whole face can rebuild to a lower form.", "r²SCAN+rVV10": 0.33, "HSE06-D3(BJ)": 0.04, "rev-vdW-DF2": 0.01, "RPBE": 0.13, "ωB97M-V": 0.26}, {"member": "fluorinated α-Al₂O₃(0001), with 10.2 F per nm²", "note": "[Al with 1 NMe₂] + HNMe₂ → [Al with 2 NMe₂] + HF. It starts from a rebuilt surface, 0.97 eV below the prepared one in r²SCAN+rVV10, in which the Al atom has moved 5.5 Å and has 3 F and 3 O as neighbours. NMe₂ is dimethylamide. Its own record lists a doubt.", "r²SCAN+rVV10": 0.55, "HSE06-D3(BJ)": 0.38, "rev-vdW-DF2": 0.49, "ωB97M-V": 0.43}, {"member": "fluorinated α-Al₂O₃(0001), with 15.3 F per nm²", "note": "[Al with 1 NMe₂] + HNMe₂ → [Al with 2 NMe₂] + HF. With 2 NMe₂, 1 of the surface's own O has changed site. That state's energy includes this, on which the methods can differ much. With 2 NMe₂, the Al atom has moved 2.7 Å from its site, and is already partly removed. NMe₂ is dimethylamide. By a learned potential, the surface with 2 NMe₂ on its Al atom and 2 F fewer is metastable by about 0.4 eV. Its own record lists a doubt.", "r²SCAN+rVV10": 2.7, "HSE06-D3(BJ)": 2.62, "rev-vdW-DF2": 2.27, "RPBE": 1.95, "ωB97M-V": 2.55}, {"member": "fluorinated β-Ga₂O₃(010), with 11.6 F per nm²", "note": "[Ga with 1 NMe₂] + HNMe₂ → [Ga with 2 NMe₂] + HF. NMe₂ is dimethylamide. By a learned potential, the surface with 2 NMe₂ on its Ga atom and 2 F fewer is metastable by about 0.2 eV. The whole face can rebuild to a lower form.", "r²SCAN+rVV10": 0.48, "HSE06-D3(BJ)": 0.42, "rev-vdW-DF2": 0.39, "RPBE": 1.12, "ωB97M-V": 0.42}, {"member": "α-AlF₃(01-12) at its fivefold site", "note": "[Al with 1 NMe₂] + HNMe₂ → [Al with 2 NMe₂] + HF. NMe₂ is dimethylamide. By a learned potential, the surface with 2 NMe₂ on its Al atom and 2 F fewer is metastable by about 2.0 eV.", "HSE06-D3(BJ)": 1.6, "rev-vdW-DF2": 1.58, "ωB97M-V": 1.52}, {"member": "α-AlF₃(01-12) at its sixfold site", "note": "[Al with 1 NMe₂] + HNMe₂ → [Al with 2 NMe₂] + HF. NMe₂ is dimethylamide. By a learned potential, the surface with 2 NMe₂ on its Al atom and 2 F fewer is metastable by about 1.3 eV.", "r²SCAN+rVV10": 1.39, "HSE06-D3(BJ)": 1.33, "rev-vdW-DF2": 1.33, "RPBE": 2.19, "ωB97M-V": 1.19}, {"member": "α-AlF₃(01-12) with one added AlF₃ unit", "note": "[Al with 1 NMe₂] + HNMe₂ → [Al with 2 NMe₂] + HF. With 2 NMe₂, the Al atom has moved 3.5 Å from its site. NMe₂ is dimethylamide.", "r²SCAN+rVV10": 0.73, "HSE06-D3(BJ)": 0.67, "rev-vdW-DF2": 0.69, "RPBE": 1.4, "ωB97M-V": 0.63}, {"member": "α-AlF₃(11-20)", "note": "[Al with 1 NMe₂] + HNMe₂ → [Al with 2 NMe₂] + HF. NMe₂ is dimethylamide.", "r²SCAN+rVV10": 0.99, "HSE06-D3(BJ)": 0.98, "rev-vdW-DF2": 0.96, "RPBE": 1.69, "ωB97M-V": 0.89}, {"member": "β-PbF₂(111)", "note": "[Pb with 1 NMe₂] + HNMe₂ → [Pb with 2 NMe₂] + HF. With 2 NMe₂, 2 of the surface's own F have gone to new sites, and that state's energy includes this, on which the methods can differ much. NMe₂ is dimethylamide. With a first anionic ligand this site rebuilds locally, which in three cases gained only 0.1 to 0.2 eV in r²SCAN+rVV10. The other methods probably differ mostly over that, and not over the exchange. The vacancy rebuilds likewise. The whole face can rebuild to a lower form. Its own record lists a doubt.", "r²SCAN+rVV10": 1.24, "HSE06-D3(BJ)": 1.21, "rev-vdW-DF2": 1.43, "RPBE": 2.07, "ωB97M-V": 1.29}, {"member": "β-ZrF₄(-111)", "note": "[Zr with 1 NMe₂] + HNMe₂ → [Zr with 2 NMe₂] + HF. NMe₂ is dimethylamide. By a learned potential, the surface with 2 NMe₂ on its Zr atom and 2 F fewer is metastable by about 0.8 eV.", "r²SCAN+rVV10": 1.28, "HSE06-D3(BJ)": 1.21, "rev-vdW-DF2": 1.24, "RPBE": 1.99, "ωB97M-V": 1.23}, {"member": "β-ZrF₄(100)", "note": "[Zr with 1 NMe₂] + HNMe₂ → [Zr with 2 NMe₂] + HF. NMe₂ is dimethylamide. By a learned potential, the surface with 2 NMe₂ on its Zr atom and 2 F fewer is metastable by about 0.3 eV.", "r²SCAN+rVV10": 1.09, "HSE06-D3(BJ)": 1.09, "rev-vdW-DF2": 1.1, "RPBE": 1.87, "ωB97M-V": 1.06}, {"member": "β-ZrF₄(100) with one added ZrF₄ unit", "note": "[Zr with 1 NMe₂] + HNMe₂ → [Zr with 2 NMe₂] + HF. It starts from a rebuilt surface, 0.06 eV below the prepared one in r²SCAN+rVV10, in which the Zr atom has 6 F as neighbours. HSE06-D3(BJ), rev-vdW-DF2 and above all RPBE put the prepared surface below the rebuilt one, which shifts their values wherever only one side is rebuilt. With 1 NMe₂, the Zr atom has moved 2.2 Å from its place in the rebuilt surface. With 2 NMe₂, the Zr atom has moved 2.1 Å from its place in the rebuilt surface. NMe₂ is dimethylamide.", "r²SCAN+rVV10": 0.69, "HSE06-D3(BJ)": 0.63, "rev-vdW-DF2": 0.66, "RPBE": 1.25, "ωB97M-V": 0.68}]}, {"quantity": "the energy for the atom to leave with its ligands, in eV", "methods_and_checks": ["A model of a step in thermal atomic layer etching. Materials and reagents are varied systematically, so this pair needn't be a known or workable etch. Each value is the energy of its equation's right side less the left, so a large positive one is a very unfavourable step. What isn't in square brackets is a gas. Each gas is the one written molecule, though some would condense or form dimers, as those of Al and Ga do strongly. Plane-wave PAW DFT, with no zero-point terms. Learned potentials proposed the structures, r²SCAN+rVV10 converged them, and any other method is a single point on those. RPBE has no dispersion term, so can put a state that dispersion binds, as it does a large adsorbed molecule, far too high. This sort missed our check against the temperatures at which chlorosilanes and TiCl₄ begin to etch fluoride powders, which tests only an order. Over 17 cases, the energy of an atom's whole removal from one flat face in r²SCAN+rVV10 put 28 of 38 like pairs (74%) in the measured order, where the mark was 75% and chance gives 50%. Those cases rest on seven slabs, and no other ligand or sort of surface was tested. With two or more ligands on the atom, one search alone can miss a far lower form. "], "members": [{"member": "BaF₂(111)", "note": "[Ba with 2 NMe₂] → [vacancy] + Ba(NMe₂)₂.", "r²SCAN+rVV10": 5.04, "HSE06-D3(BJ)": 4.98, "rev-vdW-DF2": 4.46, "RPBE": 2.38, "ωB97M-V": 5.31}, {"member": "CaF₂(111)", "note": "[Ca with 2 NMe₂] → [vacancy] + Ca(NMe₂)₂. By a learned potential, the surface with 2 NMe₂ on its Ca atom and 2 F fewer is metastable by about 1.0 eV.", "r²SCAN+rVV10": 5.52, "HSE06-D3(BJ)": 5.56, "rev-vdW-DF2": 4.83, "RPBE": 2.69, "ωB97M-V": 5.65}, {"member": "CdF₂(111)", "note": "[Cd with 2 NMe₂] → [vacancy] + Cd(NMe₂)₂. By a learned potential, the surface with 2 NMe₂ on its Cd atom and 2 F fewer is metastable by about 2.3 eV.", "r²SCAN+rVV10": 3.98, "HSE06-D3(BJ)": 3.51, "rev-vdW-DF2": 3.1, "RPBE": 0.8}, {"member": "CrF₃(01-12) at its fivefold site", "note": "[Cr with 2 NMe₂] → [vacancy] + CrF(NMe₂)₂. In r²SCAN+rVV10 the vacancy can heal by 1.5 eV. HSE06-D3(BJ) and rev-vdW-DF2 are less sure here. Its own record lists a doubt. ", "r²SCAN+rVV10": 6.27, "HSE06-D3(BJ)": 5.48, "rev-vdW-DF2": 4.82, "RPBE": 1.73}, {"member": "GaF₃(01-12) at its fivefold site", "note": "[Ga with 2 NMe₂] → [vacancy] + GaF(NMe₂)₂. With 2 NMe₂, the Ga atom has moved 3.9 Å from its site, and is already partly removed. By a learned potential, the surface with 2 NMe₂ on its Ga atom and 2 F fewer is metastable by about 2.4 eV. In r²SCAN+rVV10 the vacancy can heal by 1.1 eV.", "r²SCAN+rVV10": 4.71, "HSE06-D3(BJ)": 4.2, "rev-vdW-DF2": 3.97, "RPBE": 1.64, "ωB97M-V": 4.63}, {"member": "GaF₃(01-12) at its sixfold site", "note": "[Ga with 2 NMe₂] → [vacancy] + GaF(NMe₂)₂. With 2 NMe₂, the Ga atom has moved 3.2 Å from its site, and is already partly removed. By a learned potential, the surface with 2 NMe₂ on its Ga atom and 2 F fewer is metastable by about 1.8 eV. In r²SCAN+rVV10 the vacancy can heal by 1.0 eV.", "r²SCAN+rVV10": 4.91, "HSE06-D3(BJ)": 4.44, "rev-vdW-DF2": 4.17, "RPBE": 1.89, "ωB97M-V": 4.76}, {"member": "GaF₃(01-12) with one added GaF₃ unit", "note": "[Ga with 2 NMe₂] → [vacancy] + GaF(NMe₂)₂. By a learned potential, the surface with 2 NMe₂ on its Ga atom and 2 F fewer is metastable by about 0.4 eV.", "r²SCAN+rVV10": 4.41, "HSE06-D3(BJ)": 3.86, "rev-vdW-DF2": 3.64, "RPBE": 1.34, "ωB97M-V": 4.29}, {"member": "HfF₄(-111)", "note": "[Hf with 2 NMe₂] → [vacancy] + HfF₂(NMe₂)₂. By a learned potential, the surface with 2 NMe₂ on its Hf atom and 2 F fewer is metastable by about 0.4 eV. This slab ends otherwise than ZrF₄'s of the same face, with two terminal F on the site for one, so their difference isn't the element's.", "r²SCAN+rVV10": 3.54, "HSE06-D3(BJ)": 3.4, "rev-vdW-DF2": 2.87, "ωB97M-V": 3.55}, {"member": "HfF₄(100)", "note": "[Hf with 2 NMe₂] → [vacancy] + HfF₂(NMe₂)₂. By a learned potential, the surface with 2 NMe₂ on its Hf atom and 2 F fewer is metastable by about 0.3 eV.", "r²SCAN+rVV10": 4.23, "HSE06-D3(BJ)": 3.75, "rev-vdW-DF2": 3.15, "RPBE": 0.29, "ωB97M-V": 4.32}, {"member": "HfF₄(100) with one added HfF₄ unit", "note": "[Hf with 2 NMe₂] → [vacancy] + HfF₂(NMe₂)₂. It starts from a rebuilt surface, 0.09 eV below the prepared one in r²SCAN+rVV10, in which the Hf atom has 6 F as neighbours. HSE06-D3(BJ), rev-vdW-DF2 and above all RPBE put the prepared surface below the rebuilt one, which shifts their values wherever only one side is rebuilt. With 2 NMe₂, the Hf atom has moved 2.1 Å from its place in the rebuilt surface.", "r²SCAN+rVV10": 3.27, "HSE06-D3(BJ)": 2.87, "rev-vdW-DF2": 2.48, "RPBE": 0.19, "ωB97M-V": 3.27}, {"member": "InF₃(01-12)", "note": "[In with 2 NMe₂] → [vacancy] + InF(NMe₂)₂.", "r²SCAN+rVV10": 4.7, "HSE06-D3(BJ)": 4.25, "rev-vdW-DF2": 3.72, "RPBE": 1.23, "ωB97M-V": 4.59}, {"member": "LaF₃(0001)", "note": "[La with 2 NMe₂] → [vacancy] + LaF(NMe₂)₂. By a learned potential, the surface with 2 NMe₂ on its La atom and 2 F fewer is metastable by about 0.5 eV.", "r²SCAN+rVV10": 5.78, "HSE06-D3(BJ)": 5.48, "rev-vdW-DF2": 4.83, "RPBE": 1.57, "ωB97M-V": 6.08}, {"member": "MgF₂(110)", "note": "[Mg with 2 NMe₂] → [vacancy] + Mg(NMe₂)₂. With 2 NMe₂, the Mg atom has moved 3.4 Å from its site, and is already partly removed. By a learned potential, the surface with 2 NMe₂ on its Mg atom and 2 F fewer is metastable by about 0.8 eV. In r²SCAN+rVV10 the vacancy can heal by 1.0 eV.", "r²SCAN+rVV10": 4.0, "HSE06-D3(BJ)": 3.91, "rev-vdW-DF2": 3.37, "RPBE": 1.7, "ωB97M-V": 3.87}, {"member": "NiF₂(110)", "note": "[Ni with 2 NMe₂] → [vacancy] + Ni(NMe₂)₂. With 2 NMe₂, the Ni atom has moved 3.2 Å from its site, and is already partly removed. The Ni ion's spin changes, on which methods differ much. In r²SCAN+rVV10 the vacancy can heal by 0.9 eV. HSE06-D3(BJ), RPBE and rev-vdW-DF2 are less sure here. Its own record lists a doubt.", "r²SCAN+rVV10": 3.3, "HSE06-D3(BJ)": 2.97, "rev-vdW-DF2": 2.06, "RPBE": 0.02}, {"member": "ScF₃(100) at its fivefold site", "note": "[Sc with 2 NMe₂] → [vacancy] + ScF(NMe₂)₂. By a learned potential, the surface with 2 NMe₂ on its Sc atom and 2 F fewer is metastable by about 0.5 eV. In r²SCAN+rVV10 the vacancy can heal by 0.5 eV. Its own record lists a doubt.", "r²SCAN+rVV10": 5.01, "HSE06-D3(BJ)": 5.31, "rev-vdW-DF2": 4.53, "RPBE": 3.1, "ωB97M-V": 5.15}, {"member": "ScF₃(100) at its sixfold site", "note": "[Sc with 2 NMe₂] → [vacancy] + ScF(NMe₂)₂. By a learned potential, the surface with 2 NMe₂ on its Sc atom and 2 F fewer is metastable by about 0.2 eV. Its own record lists a doubt.", "r²SCAN+rVV10": 4.73, "HSE06-D3(BJ)": 5.1, "rev-vdW-DF2": 4.31, "RPBE": 3.08, "ωB97M-V": 4.84}, {"member": "SnF₄(001)", "note": "[Sn with 2 NMe₂] → [vacancy] + SnF₂(NMe₂)₂. By a learned potential, the surface with 2 NMe₂ on its Sn atom and 2 F fewer is metastable by about 1.8 eV.", "r²SCAN+rVV10": 4.93, "HSE06-D3(BJ)": 4.3, "rev-vdW-DF2": 3.75, "RPBE": 0.9}, {"member": "SrF₂(111)", "note": "[Sr with 2 NMe₂] → [vacancy] + Sr(NMe₂)₂.", "r²SCAN+rVV10": 5.77, "HSE06-D3(BJ)": 5.76, "rev-vdW-DF2": 5.13, "RPBE": 3.1, "ωB97M-V": 5.91}, {"member": "YF₃(010)", "note": "[Y with 2 NMe₂] → [vacancy] + YF(NMe₂)₂.", "r²SCAN+rVV10": 6.46, "HSE06-D3(BJ)": 5.88, "rev-vdW-DF2": 5.42, "RPBE": 2.14, "ωB97M-V": 6.63}, {"member": "ZnF₂(110)", "note": "[Zn with 2 NMe₂] → [vacancy] + Zn(NMe₂)₂. With 2 NMe₂, the Zn atom has moved 3.0 Å from its site, and is already partly removed. By a learned potential, the surface with 2 NMe₂ on its Zn atom and 2 F fewer is metastable by about 1.8 eV. In r²SCAN+rVV10 the vacancy can heal by 0.7 eV.", "r²SCAN+rVV10": 3.28, "HSE06-D3(BJ)": 2.92, "rev-vdW-DF2": 2.69, "RPBE": 0.89, "ωB97M-V": 3.16}, {"member": "amorphous AlF₃", "note": "[Al with 2 NMe₂] → [vacancy] + AlF(NMe₂)₂. With 2 NMe₂, 1 of the surface's own F has gone to a new site, and that state's energy includes this, on which the methods can differ much. Its own record lists a doubt.", "r²SCAN+rVV10": 4.73, "HSE06-D3(BJ)": 4.33, "rev-vdW-DF2": 3.97, "RPBE": 1.53, "ωB97M-V": 4.67}, {"member": "amorphous AlOF", "note": "[Al with 2 NMe₂] → [vacancy] + AlF(NMe₂)₂. It starts from a rebuilt surface, 0.21 eV below the prepared one in r²SCAN+rVV10, in which the Al atom has 4 F and 2 O as neighbours. An O and an F have also traded sites about 5 Å from that atom, which gives 0.05 eV of that gain. With 2 NMe₂, 1 of the surface's own O has changed site. That state's energy includes this, on which the methods can differ much. Around the vacancy, 1 of the surface's own O has changed site. That state's energy includes this, on which the methods can differ much. In r²SCAN+rVV10 the vacancy can heal by 0.8 eV. Its own record lists a doubt.", "r²SCAN+rVV10": 5.8, "HSE06-D3(BJ)": 5.56, "rev-vdW-DF2": 4.92, "RPBE": 2.25, "ωB97M-V": 5.78}, {"member": "amorphous Al₂O₃ with 7.2 F per nm²", "note": "[Al with 2 NMe₂] → [vacancy] + AlF(NMe₂)₂. With 2 NMe₂, the Al atom has moved 2.9 Å from its site. The whole face can rebuild to a lower form. Its own record lists a doubt.", "r²SCAN+rVV10": 3.68, "HSE06-D3(BJ)": 3.65, "rev-vdW-DF2": 3.32, "RPBE": 1.77, "ωB97M-V": 3.76}, {"member": "amorphous HfF₄", "note": "[Hf with 2 NMe₂] → [vacancy] + HfF₂(NMe₂)₂. Its own record lists a doubt.", "r²SCAN+rVV10": 3.63, "HSE06-D3(BJ)": 3.31, "rev-vdW-DF2": 2.76, "ωB97M-V": 3.74}, {"member": "amorphous HfOF₂", "note": "[Hf with 2 NMe₂] → [vacancy] + HfF₂(NMe₂)₂. It starts from a rebuilt surface, 0.24 eV below the prepared one in r²SCAN+rVV10, in which the Hf atom has moved 2.1 Å and has 6 F and 1 O as neighbours. With 2 NMe₂, 1 of the surface's own F has gone to a new site, and that state's energy includes this, on which the methods can differ much. Its own record lists a doubt.", "r²SCAN+rVV10": 4.17, "HSE06-D3(BJ)": 3.73, "rev-vdW-DF2": 3.21, "RPBE": 0.2, "ωB97M-V": 4.36}, {"member": "amorphous HfO₂ with 6.7 F per nm²", "note": "[Hf with 2 NMe₂] → [vacancy] + HfF₂(NMe₂)₂. It starts from a rebuilt surface, 0.21 eV below the prepared one in r²SCAN+rVV10, in which the Hf atom has 5 F and 1 O as neighbours. An O and an F beside that atom have traded sites. Around the vacancy, 1 of the surface's own O has changed site. That state's energy includes this, on which the methods can differ much. The whole face can rebuild to a lower form. Its own record lists a doubt.", "r²SCAN+rVV10": 5.22, "HSE06-D3(BJ)": 5.06, "rev-vdW-DF2": 4.26, "RPBE": 1.68, "ωB97M-V": 5.48}, {"member": "amorphous ZrF₄", "note": "[Zr with 2 NMe₂] → [vacancy] + ZrF₂(NMe₂)₂. By a learned potential, the surface with 2 NMe₂ on its Zr atom and 2 F fewer is metastable by about 0.6 eV. Its own record lists a doubt.", "r²SCAN+rVV10": 3.39, "HSE06-D3(BJ)": 3.21, "rev-vdW-DF2": 2.75, "ωB97M-V": 3.41}, {"member": "fluorinated anatase TiO₂(101), with 10.3 F per nm²", "note": "[Ti with 2 NMe₂] → [vacancy] + TiF₂(NMe₂)₂. Around the vacancy, 1 of the surface's own O has changed site. That state's energy includes this, on which the methods can differ much. By a learned potential, the surface with 2 NMe₂ on its Ti atom and 2 F fewer is metastable by about 0.6 eV.", "HSE06-D3(BJ)": 3.95, "rev-vdW-DF2": 3.01, "RPBE": 0.09, "ωB97M-V": 3.9}, {"member": "fluorinated bixbyite In₂O₃(111), with 3.4 F per nm²", "note": "[In with 2 NMe₂] → [vacancy] + InF(NMe₂)₂. By a learned potential, the surface with 2 NMe₂ on its In atom and 2 F fewer is metastable by about 0.9 eV.", "r²SCAN+rVV10": 5.63, "HSE06-D3(BJ)": 5.34, "rev-vdW-DF2": 4.56, "RPBE": 1.9, "ωB97M-V": 5.75}, {"member": "fluorinated bixbyite Y₂O₃(111), with 3.1 F per nm²", "note": "[Y with 2 NMe₂] → [vacancy] + YF(NMe₂)₂. By a learned potential, the surface with 2 NMe₂ on its Y atom and 2 F fewer is metastable by about 1.0 eV.", "r²SCAN+rVV10": 7.28, "HSE06-D3(BJ)": 7.2, "rev-vdW-DF2": 6.32, "RPBE": 3.37, "ωB97M-V": 7.67}, {"member": "fluorinated monoclinic HfO₂(-111), with 18.3 F per nm²", "note": "[Hf with 2 NMe₂] → [vacancy] + HfF₂(NMe₂)₂. It starts from a rebuilt surface, 1.19 eV below the prepared one in r²SCAN+rVV10, in which the Hf atom has already come out onto the surface, 6.3 Å from its site, and has 6 F as neighbours. An O and an F have also traded sites 8 Å from that atom, which gives 0.2 eV of that gain. With 2 NMe₂, 1 of the surface's own O has changed site. That state's energy includes this, on which the methods can differ much. With 2 NMe₂, the Hf atom has sunk back towards the slab, which undoes part of the rebuilding. The whole face can rebuild to a lower form. Its own record lists a doubt.", "r²SCAN+rVV10": 3.37, "HSE06-D3(BJ)": 3.16, "rev-vdW-DF2": 2.48, "ωB97M-V": 3.49}, {"member": "fluorinated monoclinic ZrO₂(-111), with 18.0 F per nm²", "note": "[Zr with 2 NMe₂] → [vacancy] + ZrF₂(NMe₂)₂. It starts from a rebuilt surface, 0.85 eV below the prepared one in r²SCAN+rVV10, in which the Zr atom has already come out onto the surface, 6.4 Å from its site, and has 6 F as neighbours. An O and an F have also traded sites 8 Å from that atom, which gives 0.2 eV of that gain. With 2 NMe₂, 1 of the surface's own O has changed site. That state's energy includes this, on which the methods can differ much. With 2 NMe₂, the Zr atom has sunk back towards the slab, which undoes part of the rebuilding. The whole face can rebuild to a lower form. Its own record lists a doubt.", "r²SCAN+rVV10": 3.3, "HSE06-D3(BJ)": 3.28, "rev-vdW-DF2": 2.52, "ωB97M-V": 3.44}, {"member": "fluorinated rutile SnO₂(110), with 9.3 F per nm²", "note": "One of its states wasn't found as a sound minimum, though it may have one."}, {"member": "fluorinated wurtzite ZnO(10-10), with 11.9 F per nm²", "note": "[Zn with 2 NMe₂] → [vacancy] + Zn(NMe₂)₂. With 2 NMe₂, 1 of the surface's own O has changed site. That state's energy includes this, on which the methods can differ much. Around the vacancy, 1 of the surface's own O has changed site. That state's energy includes this, on which the methods can differ much. The whole face can rebuild to a lower form.", "r²SCAN+rVV10": 3.73, "HSE06-D3(BJ)": 3.68, "rev-vdW-DF2": 3.36, "RPBE": 1.81, "ωB97M-V": 3.79}, {"member": "fluorinated α-Al₂O₃(0001), with 10.2 F per nm²", "note": "[Al with 2 NMe₂] → [vacancy] + AlF(NMe₂)₂. It starts from a rebuilt surface, 0.97 eV below the prepared one in r²SCAN+rVV10, in which the Al atom has moved 5.5 Å and has 3 F and 3 O as neighbours. Its own record lists a doubt.", "r²SCAN+rVV10": 6.0, "HSE06-D3(BJ)": 6.04, "rev-vdW-DF2": 5.44, "RPBE": 3.53, "ωB97M-V": 6.01}, {"member": "fluorinated α-Al₂O₃(0001), with 15.3 F per nm²", "note": "[Al with 2 NMe₂] → [vacancy] + AlF(NMe₂)₂. With 2 NMe₂, 1 of the surface's own O has changed site. That state's energy includes this, on which the methods can differ much. With 2 NMe₂, the Al atom has moved 2.7 Å from its site, and is already partly removed. By a learned potential, the surface with 2 NMe₂ on its Al atom and 2 F fewer is metastable by about 0.4 eV. Its own record lists a doubt.", "r²SCAN+rVV10": 2.17, "HSE06-D3(BJ)": 2.04, "rev-vdW-DF2": 1.67, "RPBE": -0.18, "ωB97M-V": 2.2}, {"member": "fluorinated β-Ga₂O₃(010), with 11.6 F per nm²", "note": "[Ga with 2 NMe₂] → [vacancy] + GaF(NMe₂)₂. By a learned potential, the surface with 2 NMe₂ on its Ga atom and 2 F fewer is metastable by about 0.2 eV. In r²SCAN+rVV10 the vacancy can heal by 1.2 eV. The whole face can rebuild to a lower form.", "r²SCAN+rVV10": 5.74, "HSE06-D3(BJ)": 5.17, "rev-vdW-DF2": 4.83, "RPBE": 2.05, "ωB97M-V": 5.75}, {"member": "α-AlF₃(01-12) at its fivefold site", "note": "[Al with 2 NMe₂] → [vacancy] + AlF(NMe₂)₂. By a learned potential, the surface with 2 NMe₂ on its Al atom and 2 F fewer is metastable by about 2.0 eV. In r²SCAN+rVV10 the vacancy can heal by 0.7 eV.", "r²SCAN+rVV10": 4.88, "HSE06-D3(BJ)": 4.29, "rev-vdW-DF2": 3.92, "ωB97M-V": 4.77}, {"member": "α-AlF₃(01-12) at its sixfold site", "note": "[Al with 2 NMe₂] → [vacancy] + AlF(NMe₂)₂. By a learned potential, the surface with 2 NMe₂ on its Al atom and 2 F fewer is metastable by about 1.3 eV. In r²SCAN+rVV10 the vacancy can heal by 0.8 eV.", "r²SCAN+rVV10": 5.27, "HSE06-D3(BJ)": 4.72, "rev-vdW-DF2": 4.29, "ωB97M-V": 5.16}, {"member": "α-AlF₃(01-12) with one added AlF₃ unit", "note": "[Al with 2 NMe₂] → [vacancy] + AlF(NMe₂)₂. With 2 NMe₂, the Al atom has moved 3.5 Å from its site.", "r²SCAN+rVV10": 4.43, "HSE06-D3(BJ)": 4.09, "rev-vdW-DF2": 3.75, "RPBE": 1.58, "ωB97M-V": 4.37}, {"member": "α-AlF₃(11-20)", "note": "[Al with 2 NMe₂] → [vacancy] + AlF(NMe₂)₂. In r²SCAN+rVV10 the vacancy can heal by 0.9 eV.", "r²SCAN+rVV10": 4.63, "HSE06-D3(BJ)": 4.17, "rev-vdW-DF2": 3.86, "RPBE": 1.47, "ωB97M-V": 4.52}, {"member": "β-PbF₂(111)", "note": "[Pb with 2 NMe₂] → [vacancy] + Pb(NMe₂)₂. With 2 NMe₂, 2 of the surface's own F have gone to new sites, and that state's energy includes this, on which the methods can differ much. With a first anionic ligand this site rebuilds locally, which in three cases gained only 0.1 to 0.2 eV in r²SCAN+rVV10. The other methods probably differ mostly over that, and not over the exchange. The vacancy rebuilds likewise. The whole face can rebuild to a lower form. Its own record lists a doubt.", "r²SCAN+rVV10": 1.84, "HSE06-D3(BJ)": 2.11, "rev-vdW-DF2": 1.81, "RPBE": 0.5, "ωB97M-V": 1.82}, {"member": "β-ZrF₄(-111)", "note": "[Zr with 2 NMe₂] → [vacancy] + ZrF₂(NMe₂)₂. By a learned potential, the surface with 2 NMe₂ on its Zr atom and 2 F fewer is metastable by about 0.8 eV.", "r²SCAN+rVV10": 3.0, "HSE06-D3(BJ)": 2.67, "rev-vdW-DF2": 2.24, "RPBE": -0.06, "ωB97M-V": 3.05}, {"member": "β-ZrF₄(100)", "note": "[Zr with 2 NMe₂] → [vacancy] + ZrF₂(NMe₂)₂. By a learned potential, the surface with 2 NMe₂ on its Zr atom and 2 F fewer is metastable by about 0.3 eV.", "r²SCAN+rVV10": 4.05, "HSE06-D3(BJ)": 3.64, "rev-vdW-DF2": 3.04, "RPBE": 0.14, "ωB97M-V": 4.11}, {"member": "β-ZrF₄(100) with one added ZrF₄ unit", "note": "[Zr with 2 NMe₂] → [vacancy] + ZrF₂(NMe₂)₂. It starts from a rebuilt surface, 0.06 eV below the prepared one in r²SCAN+rVV10, in which the Zr atom has 6 F as neighbours. HSE06-D3(BJ), rev-vdW-DF2 and above all RPBE put the prepared surface below the rebuilt one, which shifts their values wherever only one side is rebuilt. With 2 NMe₂, the Zr atom has moved 2.1 Å from its place in the rebuilt surface.", "r²SCAN+rVV10": 3.18, "HSE06-D3(BJ)": 2.82, "rev-vdW-DF2": 2.44, "ωB97M-V": 3.14}]}, {"quantity": "the energy of the whole removal from this site, in eV", "methods_and_checks": ["A model of a step in thermal atomic layer etching. Materials and reagents are varied systematically, so this pair needn't be a known or workable etch. Each value is the energy of its equation's right side less the left, so a large positive one is a very unfavourable step. What isn't in square brackets is a gas. Each gas is the one written molecule, though some would condense or form dimers, as those of Al and Ga do strongly. Plane-wave PAW DFT, with no zero-point terms. Learned potentials proposed the structures, r²SCAN+rVV10 converged them, and any other method is a single point on those. RPBE has no dispersion term, so can put a state that dispersion binds, as it does a large adsorbed molecule, far too high. This sort missed our check against the temperatures at which chlorosilanes and TiCl₄ begin to etch fluoride powders, which tests only an order. Over 17 cases, the energy of an atom's whole removal from one flat face in r²SCAN+rVV10 put 28 of 38 like pairs (74%) in the measured order, where the mark was 75% and chance gives 50%. Those cases rest on seven slabs, and no other ligand or sort of surface was tested. With two or more ligands on the atom, one search alone can miss a far lower form. "], "members": [{"member": "BaF₂(111)", "note": "[surface] + 2 HNMe₂ → [vacancy] + Ba(NMe₂)₂ + 2 HF.", "r²SCAN+rVV10": 9.4, "HSE06-D3(BJ)": 9.15, "rev-vdW-DF2": 8.81, "RPBE": 7.72, "ωB97M-V": 9.66}, {"member": "CaF₂(111)", "note": "[surface] + 2 HNMe₂ → [vacancy] + Ca(NMe₂)₂ + 2 HF.", "r²SCAN+rVV10": 9.89, "HSE06-D3(BJ)": 9.69, "rev-vdW-DF2": 9.19, "RPBE": 8.11, "ωB97M-V": 10.04}, {"member": "CdF₂(111)", "note": "[surface] + 2 HNMe₂ → [vacancy] + Cd(NMe₂)₂ + 2 HF.", "r²SCAN+rVV10": 6.11, "HSE06-D3(BJ)": 5.44, "rev-vdW-DF2": 4.98, "RPBE": 3.87, "ωB97M-V": 6.09}, {"member": "CrF₃(01-12) at its fivefold site", "note": "[surface] + 2 HNMe₂ → [vacancy] + CrF(NMe₂)₂ + 2 HF. In r²SCAN+rVV10 the vacancy can heal by 1.5 eV. HSE06-D3(BJ) and rev-vdW-DF2 are less sure here. Its own record lists a doubt. ", "r²SCAN+rVV10": 7.13, "HSE06-D3(BJ)": 6.71, "rev-vdW-DF2": 5.55, "RPBE": 4.1}, {"member": "GaF₃(01-12) at its fivefold site", "note": "[surface] + 2 HNMe₂ → [vacancy] + GaF(NMe₂)₂ + 2 HF. In r²SCAN+rVV10 the vacancy can heal by 1.1 eV.", "r²SCAN+rVV10": 5.53, "HSE06-D3(BJ)": 4.91, "rev-vdW-DF2": 4.41, "RPBE": 3.26, "ωB97M-V": 5.27}, {"member": "GaF₃(01-12) at its sixfold site", "note": "[surface] + 2 HNMe₂ → [vacancy] + GaF(NMe₂)₂ + 2 HF. In r²SCAN+rVV10 the vacancy can heal by 1.0 eV.", "r²SCAN+rVV10": 5.44, "HSE06-D3(BJ)": 4.78, "rev-vdW-DF2": 4.31, "RPBE": 3.04, "ωB97M-V": 5.11}, {"member": "GaF₃(01-12) with one added GaF₃ unit", "note": "[surface] + 2 HNMe₂ → [vacancy] + GaF(NMe₂)₂ + 2 HF.", "r²SCAN+rVV10": 3.77, "HSE06-D3(BJ)": 3.16, "rev-vdW-DF2": 2.84, "RPBE": 1.92, "ωB97M-V": 3.52}, {"member": "HfF₄(-111)", "note": "[surface] + 2 HNMe₂ → [vacancy] + HfF₂(NMe₂)₂ + 2 HF. This slab ends otherwise than ZrF₄'s of the same face, with two terminal F on the site for one, so their difference isn't the element's.", "r²SCAN+rVV10": 5.22, "HSE06-D3(BJ)": 4.93, "rev-vdW-DF2": 4.51, "RPBE": 3.6, "ωB97M-V": 5.2}, {"member": "HfF₄(100)", "note": "[surface] + 2 HNMe₂ → [vacancy] + HfF₂(NMe₂)₂ + 2 HF.", "r²SCAN+rVV10": 5.9, "HSE06-D3(BJ)": 5.36, "rev-vdW-DF2": 4.85, "RPBE": 3.24, "ωB97M-V": 5.93}, {"member": "HfF₄(100) with one added HfF₄ unit", "note": "[surface] + 2 HNMe₂ → [vacancy] + HfF₂(NMe₂)₂ + 2 HF. It starts from a rebuilt surface, 0.09 eV below the prepared one in r²SCAN+rVV10, in which the Hf atom has 6 F as neighbours. HSE06-D3(BJ), rev-vdW-DF2 and above all RPBE put the prepared surface below the rebuilt one, which shifts their values wherever only one side is rebuilt.", "r²SCAN+rVV10": 4.47, "HSE06-D3(BJ)": 3.74, "rev-vdW-DF2": 3.43, "ωB97M-V": 4.52}, {"member": "InF₃(01-12)", "note": "[surface] + 2 HNMe₂ → [vacancy] + InF(NMe₂)₂ + 2 HF.", "r²SCAN+rVV10": 5.82, "HSE06-D3(BJ)": 5.25, "rev-vdW-DF2": 4.67, "RPBE": 3.63, "ωB97M-V": 5.62}, {"member": "LaF₃(0001)", "note": "[surface] + 2 HNMe₂ → [vacancy] + LaF(NMe₂)₂ + 2 HF.", "r²SCAN+rVV10": 9.34, "HSE06-D3(BJ)": 8.76, "rev-vdW-DF2": 8.27, "RPBE": 6.17, "ωB97M-V": 9.59}, {"member": "MgF₂(110)", "note": "[surface] + 2 HNMe₂ → [vacancy] + Mg(NMe₂)₂ + 2 HF. In r²SCAN+rVV10 the vacancy can heal by 1.0 eV.", "r²SCAN+rVV10": 9.12, "HSE06-D3(BJ)": 8.73, "rev-vdW-DF2": 8.24, "RPBE": 7.26, "ωB97M-V": 8.83}, {"member": "NiF₂(110)", "note": "[surface] + 2 HNMe₂ → [vacancy] + Ni(NMe₂)₂ + 2 HF. The Ni ion's spin changes, on which methods differ much. In r²SCAN+rVV10 the vacancy can heal by 0.9 eV. HSE06-D3(BJ), RPBE and rev-vdW-DF2 are less sure here. Its own record lists a doubt.", "r²SCAN+rVV10": 6.06, "HSE06-D3(BJ)": 5.88, "rev-vdW-DF2": 3.87, "RPBE": 2.92, "ωB97M-V": 6.54}, {"member": "ScF₃(100) at its fivefold site", "note": "[surface] + 2 HNMe₂ → [vacancy] + ScF(NMe₂)₂ + 2 HF. In r²SCAN+rVV10 the vacancy can heal by 0.5 eV. Its own record lists a doubt.", "r²SCAN+rVV10": 7.65, "HSE06-D3(BJ)": 8.02, "rev-vdW-DF2": 7.28, "RPBE": 7.23, "ωB97M-V": 7.73}, {"member": "ScF₃(100) at its sixfold site", "note": "[surface] + 2 HNMe₂ → [vacancy] + ScF(NMe₂)₂ + 2 HF. Its own record lists a doubt.", "r²SCAN+rVV10": 7.18, "HSE06-D3(BJ)": 7.56, "rev-vdW-DF2": 6.84, "RPBE": 6.86, "ωB97M-V": 7.23}, {"member": "SnF₄(001)", "note": "[surface] + 2 HNMe₂ → [vacancy] + SnF₂(NMe₂)₂ + 2 HF.", "r²SCAN+rVV10": 5.41, "HSE06-D3(BJ)": 4.71, "rev-vdW-DF2": 3.99, "RPBE": 2.49, "ωB97M-V": 5.03}, {"member": "SrF₂(111)", "note": "[surface] + 2 HNMe₂ → [vacancy] + Sr(NMe₂)₂ + 2 HF.", "r²SCAN+rVV10": 10.18, "HSE06-D3(BJ)": 9.92, "rev-vdW-DF2": 9.52, "RPBE": 8.46, "ωB97M-V": 10.31}, {"member": "YF₃(010)", "note": "[surface] + 2 HNMe₂ → [vacancy] + YF(NMe₂)₂ + 2 HF.", "r²SCAN+rVV10": 9.42, "HSE06-D3(BJ)": 8.69, "rev-vdW-DF2": 8.35, "RPBE": 6.42, "ωB97M-V": 9.56}, {"member": "ZnF₂(110)", "note": "[surface] + 2 HNMe₂ → [vacancy] + Zn(NMe₂)₂ + 2 HF. In r²SCAN+rVV10 the vacancy can heal by 0.7 eV.", "r²SCAN+rVV10": 5.27, "HSE06-D3(BJ)": 4.77, "rev-vdW-DF2": 4.24, "RPBE": 3.19, "ωB97M-V": 5.11}, {"member": "amorphous AlF₃", "note": "[surface] + 2 HNMe₂ → [vacancy] + AlF(NMe₂)₂ + 2 HF. Its own record lists a doubt.", "r²SCAN+rVV10": 6.4, "HSE06-D3(BJ)": 5.81, "rev-vdW-DF2": 5.6, "RPBE": 4.53, "ωB97M-V": 6.15}, {"member": "amorphous AlOF", "note": "[surface] + 2 HNMe₂ → [vacancy] + AlF(NMe₂)₂ + 2 HF. It starts from a rebuilt surface, 0.21 eV below the prepared one in r²SCAN+rVV10, in which the Al atom has 4 F and 2 O as neighbours. An O and an F have also traded sites about 5 Å from that atom, which gives 0.05 eV of that gain. Around the vacancy, 1 of the surface's own O has changed site. That state's energy includes this, on which the methods can differ much. In r²SCAN+rVV10 the vacancy can heal by 0.8 eV. Its own record lists a doubt.", "r²SCAN+rVV10": 7.58, "HSE06-D3(BJ)": 7.12, "rev-vdW-DF2": 6.5, "RPBE": 4.9, "ωB97M-V": 7.36}, {"member": "amorphous Al₂O₃ with 7.2 F per nm²", "note": "[surface] + 2 HNMe₂ → [vacancy] + AlF(NMe₂)₂ + 2 HF. The whole face can rebuild to a lower form. Its own record lists a doubt.", "r²SCAN+rVV10": 5.33, "HSE06-D3(BJ)": 5.09, "rev-vdW-DF2": 4.67, "RPBE": 3.86, "ωB97M-V": 5.11}, {"member": "amorphous HfF₄", "note": "[surface] + 2 HNMe₂ → [vacancy] + HfF₂(NMe₂)₂ + 2 HF. Its own record lists a doubt.", "r²SCAN+rVV10": 5.25, "HSE06-D3(BJ)": 4.86, "rev-vdW-DF2": 4.39, "RPBE": 3.15, "ωB97M-V": 5.3}, {"member": "amorphous HfOF₂", "note": "[surface] + 2 HNMe₂ → [vacancy] + HfF₂(NMe₂)₂ + 2 HF. It starts from a rebuilt surface, 0.24 eV below the prepared one in r²SCAN+rVV10, in which the Hf atom has moved 2.1 Å and has 6 F and 1 O as neighbours. Its own record lists a doubt.", "r²SCAN+rVV10": 5.45, "HSE06-D3(BJ)": 4.78, "rev-vdW-DF2": 4.41, "ωB97M-V": 5.53}, {"member": "amorphous HfO₂ with 6.7 F per nm²", "note": "[surface] + 2 HNMe₂ → [vacancy] + HfF₂(NMe₂)₂ + 2 HF. It starts from a rebuilt surface, 0.21 eV below the prepared one in r²SCAN+rVV10, in which the Hf atom has 5 F and 1 O as neighbours. An O and an F beside that atom have traded sites. Around the vacancy, 1 of the surface's own O has changed site. That state's energy includes this, on which the methods can differ much. The whole face can rebuild to a lower form. Its own record lists a doubt.", "r²SCAN+rVV10": 6.78, "HSE06-D3(BJ)": 6.4, "rev-vdW-DF2": 5.79, "RPBE": 4.4, "ωB97M-V": 6.91}, {"member": "amorphous ZrF₄", "note": "[surface] + 2 HNMe₂ → [vacancy] + ZrF₂(NMe₂)₂ + 2 HF. Its own record lists a doubt.", "r²SCAN+rVV10": 5.29, "HSE06-D3(BJ)": 4.92, "rev-vdW-DF2": 4.61, "ωB97M-V": 5.32}, {"member": "fluorinated anatase TiO₂(101), with 10.3 F per nm²", "note": "[surface] + 2 HNMe₂ → [vacancy] + TiF₂(NMe₂)₂ + 2 HF. Around the vacancy, 1 of the surface's own O has changed site. That state's energy includes this, on which the methods can differ much.", "r²SCAN+rVV10": 5.3, "HSE06-D3(BJ)": 5.19, "rev-vdW-DF2": 4.48, "RPBE": 3.09, "ωB97M-V": 5.28}, {"member": "fluorinated bixbyite In₂O₃(111), with 3.4 F per nm²", "note": "[surface] + 2 HNMe₂ → [vacancy] + InF(NMe₂)₂ + 2 HF.", "r²SCAN+rVV10": 7.61, "HSE06-D3(BJ)": 7.01, "rev-vdW-DF2": 6.37, "RPBE": 5.01, "ωB97M-V": 7.63}, {"member": "fluorinated bixbyite Y₂O₃(111), with 3.1 F per nm²", "note": "[surface] + 2 HNMe₂ → [vacancy] + YF(NMe₂)₂ + 2 HF.", "r²SCAN+rVV10": 11.42, "HSE06-D3(BJ)": 11.03, "rev-vdW-DF2": 10.42, "RPBE": 8.74, "ωB97M-V": 11.74}, {"member": "fluorinated monoclinic HfO₂(-111), with 18.3 F per nm²", "note": "[surface] + 2 HNMe₂ → [vacancy] + HfF₂(NMe₂)₂ + 2 HF. It starts from a rebuilt surface, 1.19 eV below the prepared one in r²SCAN+rVV10, in which the Hf atom has already come out onto the surface, 6.3 Å from its site, and has 6 F as neighbours. An O and an F have also traded sites 8 Å from that atom, which gives 0.2 eV of that gain. The whole face can rebuild to a lower form. Its own record lists a doubt.", "r²SCAN+rVV10": 5.03, "HSE06-D3(BJ)": 4.72, "rev-vdW-DF2": 4.35, "RPBE": 3.46, "ωB97M-V": 5.11}, {"member": "fluorinated monoclinic ZrO₂(-111), with 18.0 F per nm²", "note": "[surface] + 2 HNMe₂ → [vacancy] + ZrF₂(NMe₂)₂ + 2 HF. It starts from a rebuilt surface, 0.85 eV below the prepared one in r²SCAN+rVV10, in which the Zr atom has already come out onto the surface, 6.4 Å from its site, and has 6 F as neighbours. An O and an F have also traded sites 8 Å from that atom, which gives 0.2 eV of that gain. The whole face can rebuild to a lower form. Its own record lists a doubt.", "r²SCAN+rVV10": 4.97, "HSE06-D3(BJ)": 4.65, "rev-vdW-DF2": 4.32, "RPBE": 3.37, "ωB97M-V": 5.05}, {"member": "fluorinated rutile SnO₂(110), with 9.3 F per nm²", "note": "[surface] + 2 HNMe₂ → [vacancy] + SnF₂(NMe₂)₂ + 2 HF. Its own record lists a doubt.", "r²SCAN+rVV10": 6.8, "HSE06-D3(BJ)": 6.41, "rev-vdW-DF2": 5.4, "RPBE": 3.69, "ωB97M-V": 6.72}, {"member": "fluorinated wurtzite ZnO(10-10), with 11.9 F per nm²", "note": "[surface] + 2 HNMe₂ → [vacancy] + Zn(NMe₂)₂ + 2 HF. Around the vacancy, 1 of the surface's own O has changed site. That state's energy includes this, on which the methods can differ much. The whole face can rebuild to a lower form.", "r²SCAN+rVV10": 4.0, "HSE06-D3(BJ)": 3.78, "rev-vdW-DF2": 3.36, "RPBE": 2.77, "ωB97M-V": 3.94}, {"member": "fluorinated α-Al₂O₃(0001), with 10.2 F per nm²", "note": "[surface] + 2 HNMe₂ → [vacancy] + AlF(NMe₂)₂ + 2 HF. It starts from a rebuilt surface, 0.97 eV below the prepared one in r²SCAN+rVV10, in which the Al atom has moved 5.5 Å and has 3 F and 3 O as neighbours. Its own record lists a doubt.", "r²SCAN+rVV10": 6.47, "HSE06-D3(BJ)": 6.17, "rev-vdW-DF2": 5.8, "RPBE": 4.97, "ωB97M-V": 6.25}, {"member": "fluorinated α-Al₂O₃(0001), with 15.3 F per nm²", "note": "[surface] + 2 HNMe₂ → [vacancy] + AlF(NMe₂)₂ + 2 HF. Its own record lists a doubt.", "r²SCAN+rVV10": 6.87, "HSE06-D3(BJ)": 6.48, "rev-vdW-DF2": 5.92, "RPBE": 4.55, "ωB97M-V": 6.62}, {"member": "fluorinated β-Ga₂O₃(010), with 11.6 F per nm²", "note": "[surface] + 2 HNMe₂ → [vacancy] + GaF(NMe₂)₂ + 2 HF. In r²SCAN+rVV10 the vacancy can heal by 1.2 eV. The whole face can rebuild to a lower form.", "r²SCAN+rVV10": 5.74, "HSE06-D3(BJ)": 5.03, "rev-vdW-DF2": 4.66, "RPBE": 3.19, "ωB97M-V": 5.62}, {"member": "α-AlF₃(01-12) at its fivefold site", "note": "[surface] + 2 HNMe₂ → [vacancy] + AlF(NMe₂)₂ + 2 HF. In r²SCAN+rVV10 the vacancy can heal by 0.7 eV.", "r²SCAN+rVV10": 7.71, "HSE06-D3(BJ)": 7.11, "rev-vdW-DF2": 6.67, "RPBE": 5.34, "ωB97M-V": 7.42}, {"member": "α-AlF₃(01-12) at its sixfold site", "note": "[surface] + 2 HNMe₂ → [vacancy] + AlF(NMe₂)₂ + 2 HF. In r²SCAN+rVV10 the vacancy can heal by 0.8 eV.", "r²SCAN+rVV10": 7.77, "HSE06-D3(BJ)": 7.18, "rev-vdW-DF2": 6.72, "RPBE": 5.42, "ωB97M-V": 7.48}, {"member": "α-AlF₃(01-12) with one added AlF₃ unit", "note": "[surface] + 2 HNMe₂ → [vacancy] + AlF(NMe₂)₂ + 2 HF.", "r²SCAN+rVV10": 5.52, "HSE06-D3(BJ)": 5.07, "rev-vdW-DF2": 4.76, "RPBE": 3.92, "ωB97M-V": 5.27}, {"member": "α-AlF₃(11-20)", "note": "[surface] + 2 HNMe₂ → [vacancy] + AlF(NMe₂)₂ + 2 HF. In r²SCAN+rVV10 the vacancy can heal by 0.9 eV.", "r²SCAN+rVV10": 6.29, "HSE06-D3(BJ)": 5.79, "rev-vdW-DF2": 5.43, "RPBE": 4.34, "ωB97M-V": 6.01}, {"member": "β-PbF₂(111)", "note": "[surface] + 2 HNMe₂ → [vacancy] + Pb(NMe₂)₂ + 2 HF. With a first anionic ligand this site rebuilds locally, which in three cases gained only 0.1 to 0.2 eV in r²SCAN+rVV10. The other methods probably differ mostly over that, and not over the exchange. The vacancy rebuilds likewise. The whole face can rebuild to a lower form. Its own record lists a doubt.", "r²SCAN+rVV10": 4.58, "HSE06-D3(BJ)": 4.83, "rev-vdW-DF2": 4.96, "RPBE": 4.91, "ωB97M-V": 4.69}, {"member": "β-ZrF₄(-111)", "note": "[surface] + 2 HNMe₂ → [vacancy] + ZrF₂(NMe₂)₂ + 2 HF.", "r²SCAN+rVV10": 5.06, "HSE06-D3(BJ)": 4.6, "rev-vdW-DF2": 4.25, "RPBE": 3.01, "ωB97M-V": 5.09}, {"member": "β-ZrF₄(100)", "note": "[surface] + 2 HNMe₂ → [vacancy] + ZrF₂(NMe₂)₂ + 2 HF.", "r²SCAN+rVV10": 5.77, "HSE06-D3(BJ)": 5.28, "rev-vdW-DF2": 4.79, "RPBE": 3.13, "ωB97M-V": 5.84}, {"member": "β-ZrF₄(100) with one added ZrF₄ unit", "note": "[surface] + 2 HNMe₂ → [vacancy] + ZrF₂(NMe₂)₂ + 2 HF. It starts from a rebuilt surface, 0.06 eV below the prepared one in r²SCAN+rVV10, in which the Zr atom has 6 F as neighbours. HSE06-D3(BJ), rev-vdW-DF2 and above all RPBE put the prepared surface below the rebuilt one, which shifts their values wherever only one side is rebuilt.", "r²SCAN+rVV10": 4.42, "HSE06-D3(BJ)": 3.72, "rev-vdW-DF2": 3.43, "ωB97M-V": 4.46}]}, {"quantity": "the energy of the whole removal from the bulk crystal, in eV", "methods_and_checks": ["A model of a step in thermal atomic layer etching. Materials and reagents are varied systematically, so this pair needn't be a known or workable etch. Each value is the energy of its equation's right side less the left, so a large positive one is a very unfavourable step. What isn't in square brackets is a gas. Each gas is the one written molecule, though some would condense or form dimers, as those of Al and Ga do strongly. Plane-wave PAW DFT, with no zero-point terms. Learned potentials proposed the structures, r²SCAN+rVV10 converged them, and any other method is a single point on those. RPBE has no dispersion term, so can put a state that dispersion binds, as it does a large adsorbed molecule, far too high. This sort missed our check against the temperatures at which chlorosilanes and TiCl₄ begin to etch fluoride powders, which tests only an order. Over 17 cases, the energy of an atom's whole removal from one flat face in r²SCAN+rVV10 put 28 of 38 like pairs (74%) in the measured order, where the mark was 75% and chance gives 50%. Those cases rest on seven slabs, and no other ligand or sort of surface was tested. With two or more ligands on the atom, one search alone can miss a far lower form. "], "members": [{"member": "BaF₂(111)", "note": "[Ba's share of the crystal] + 2 HNMe₂ → Ba(NMe₂)₂ + 2 HF. It doesn't depend on the face.", "r²SCAN+rVV10": 7.45, "HSE06-D3(BJ)": 7.3, "rev-vdW-DF2": 6.99, "RPBE": 6.21, "ωB97M-V": 7.62}, {"member": "CaF₂(111)", "note": "[Ca's share of the crystal] + 2 HNMe₂ → Ca(NMe₂)₂ + 2 HF. It doesn't depend on the face.", "r²SCAN+rVV10": 7.96, "HSE06-D3(BJ)": 7.81, "rev-vdW-DF2": 7.4, "RPBE": 6.55, "ωB97M-V": 7.98}, {"member": "CdF₂(111)", "note": "[Cd's share of the crystal] + 2 HNMe₂ → Cd(NMe₂)₂ + 2 HF. It doesn't depend on the face.", "r²SCAN+rVV10": 4.64, "HSE06-D3(BJ)": 4.17, "rev-vdW-DF2": 3.72, "RPBE": 2.96, "ωB97M-V": 4.57}, {"member": "CrF₃(01-12) at its fivefold site", "note": "[Cr's share of the crystal] + 2 HNMe₂ → CrF(NMe₂)₂ + 2 HF. It doesn't depend on the face. Its own record lists a doubt.", "r²SCAN+rVV10": 4.64, "HSE06-D3(BJ)": 4.21, "rev-vdW-DF2": 3.45, "RPBE": 2.58, "ωB97M-V": 4.79}, {"member": "GaF₃(01-12) at its fivefold site", "note": "[Ga's share of the crystal] + 2 HNMe₂ → GaF(NMe₂)₂ + 2 HF. It doesn't depend on the face.", "r²SCAN+rVV10": 3.7, "HSE06-D3(BJ)": 3.2, "rev-vdW-DF2": 2.9, "RPBE": 2.12, "ωB97M-V": 3.47}, {"member": "GaF₃(01-12) at its sixfold site", "note": "[Ga's share of the crystal] + 2 HNMe₂ → GaF(NMe₂)₂ + 2 HF. It doesn't depend on the face.", "r²SCAN+rVV10": 3.7, "HSE06-D3(BJ)": 3.2, "rev-vdW-DF2": 2.9, "RPBE": 2.12, "ωB97M-V": 3.47}, {"member": "GaF₃(01-12) with one added GaF₃ unit", "note": "[Ga's share of the crystal] + 2 HNMe₂ → GaF(NMe₂)₂ + 2 HF. It doesn't depend on the face.", "r²SCAN+rVV10": 3.7, "HSE06-D3(BJ)": 3.2, "rev-vdW-DF2": 2.9, "RPBE": 2.12, "ωB97M-V": 3.47}, {"member": "HfF₄(-111)", "note": "[Hf's share of the crystal] + 2 HNMe₂ → HfF₂(NMe₂)₂ + 2 HF. It doesn't depend on the face.", "r²SCAN+rVV10": 4.98, "HSE06-D3(BJ)": 4.52, "rev-vdW-DF2": 4.14, "RPBE": 2.92, "ωB97M-V": 5.02}, {"member": "HfF₄(100)", "note": "[Hf's share of the crystal] + 2 HNMe₂ → HfF₂(NMe₂)₂ + 2 HF. It doesn't depend on the face.", "r²SCAN+rVV10": 4.98, "HSE06-D3(BJ)": 4.52, "rev-vdW-DF2": 4.14, "RPBE": 2.92, "ωB97M-V": 5.02}, {"member": "HfF₄(100) with one added HfF₄ unit", "note": "[Hf's share of the crystal] + 2 HNMe₂ → HfF₂(NMe₂)₂ + 2 HF. It doesn't depend on the face.", "r²SCAN+rVV10": 4.98, "HSE06-D3(BJ)": 4.52, "rev-vdW-DF2": 4.14, "RPBE": 2.92, "ωB97M-V": 5.02}, {"member": "InF₃(01-12)", "note": "[In's share of the crystal] + 2 HNMe₂ → InF(NMe₂)₂ + 2 HF. It doesn't depend on the face.", "r²SCAN+rVV10": 4.63, "HSE06-D3(BJ)": 4.17, "rev-vdW-DF2": 3.76, "RPBE": 3.08, "ωB97M-V": 4.46}, {"member": "LaF₃(0001)", "note": "[La's share of the crystal] + 2 HNMe₂ → LaF(NMe₂)₂ + 2 HF. It doesn't depend on the face.", "r²SCAN+rVV10": 7.6, "HSE06-D3(BJ)": 7.29, "rev-vdW-DF2": 6.88, "RPBE": 5.51, "ωB97M-V": 7.82}, {"member": "MgF₂(110)", "note": "[Mg's share of the crystal] + 2 HNMe₂ → Mg(NMe₂)₂ + 2 HF. It doesn't depend on the face.", "r²SCAN+rVV10": 7.29, "HSE06-D3(BJ)": 7.01, "rev-vdW-DF2": 6.63, "RPBE": 5.92, "ωB97M-V": 7.06}, {"member": "NiF₂(110)", "note": "[Ni's share of the crystal] + 2 HNMe₂ → Ni(NMe₂)₂ + 2 HF. The Ni ion's spin changes, on which methods differ much. It doesn't depend on the face. Its own record lists a doubt.", "r²SCAN+rVV10": 4.1, "HSE06-D3(BJ)": 4.06, "rev-vdW-DF2": 2.35, "RPBE": 1.83, "ωB97M-V": 4.55}, {"member": "ScF₃(100) at its fivefold site", "note": "[Sc's share of the crystal] + 2 HNMe₂ → ScF(NMe₂)₂ + 2 HF. It doesn't depend on the face. Its own record lists a doubt.", "r²SCAN+rVV10": 6.37, "HSE06-D3(BJ)": 6.19, "rev-vdW-DF2": 5.77, "RPBE": 5.14, "ωB97M-V": 6.43}, {"member": "ScF₃(100) at its sixfold site", "note": "[Sc's share of the crystal] + 2 HNMe₂ → ScF(NMe₂)₂ + 2 HF. It doesn't depend on the face. Its own record lists a doubt.", "r²SCAN+rVV10": 6.37, "HSE06-D3(BJ)": 6.19, "rev-vdW-DF2": 5.77, "RPBE": 5.14, "ωB97M-V": 6.43}, {"member": "SnF₄(001)", "note": "[Sn's share of the crystal] + 2 HNMe₂ → SnF₂(NMe₂)₂ + 2 HF. It doesn't depend on the face.", "r²SCAN+rVV10": 2.98, "HSE06-D3(BJ)": 2.42, "rev-vdW-DF2": 2.17, "RPBE": 1.32, "ωB97M-V": 2.69}, {"member": "SrF₂(111)", "note": "[Sr's share of the crystal] + 2 HNMe₂ → Sr(NMe₂)₂ + 2 HF. It doesn't depend on the face.", "r²SCAN+rVV10": 8.02, "HSE06-D3(BJ)": 7.85, "rev-vdW-DF2": 7.5, "RPBE": 6.7, "ωB97M-V": 8.07}, {"member": "YF₃(010)", "note": "[Y's share of the crystal] + 2 HNMe₂ → YF(NMe₂)₂ + 2 HF. It doesn't depend on the face.", "r²SCAN+rVV10": 7.67, "HSE06-D3(BJ)": 7.22, "rev-vdW-DF2": 6.87, "RPBE": 5.52, "ωB97M-V": 7.72}, {"member": "ZnF₂(110)", "note": "[Zn's share of the crystal] + 2 HNMe₂ → Zn(NMe₂)₂ + 2 HF. It doesn't depend on the face.", "r²SCAN+rVV10": 4.09, "HSE06-D3(BJ)": 3.76, "rev-vdW-DF2": 3.31, "RPBE": 2.63, "ωB97M-V": 3.99}, {"member": "α-AlF₃(01-12) at its fivefold site", "note": "[Al's share of the crystal] + 2 HNMe₂ → AlF(NMe₂)₂ + 2 HF. It doesn't depend on the face.", "r²SCAN+rVV10": 5.44, "HSE06-D3(BJ)": 5.02, "rev-vdW-DF2": 4.74, "RPBE": 3.92, "ωB97M-V": 5.21}, {"member": "α-AlF₃(01-12) at its sixfold site", "note": "[Al's share of the crystal] + 2 HNMe₂ → AlF(NMe₂)₂ + 2 HF. It doesn't depend on the face.", "r²SCAN+rVV10": 5.44, "HSE06-D3(BJ)": 5.02, "rev-vdW-DF2": 4.74, "RPBE": 3.92, "ωB97M-V": 5.21}, {"member": "α-AlF₃(01-12) with one added AlF₃ unit", "note": "[Al's share of the crystal] + 2 HNMe₂ → AlF(NMe₂)₂ + 2 HF. It doesn't depend on the face.", "r²SCAN+rVV10": 5.44, "HSE06-D3(BJ)": 5.02, "rev-vdW-DF2": 4.74, "RPBE": 3.92, "ωB97M-V": 5.21}, {"member": "α-AlF₃(11-20)", "note": "[Al's share of the crystal] + 2 HNMe₂ → AlF(NMe₂)₂ + 2 HF. It doesn't depend on the face.", "r²SCAN+rVV10": 5.44, "HSE06-D3(BJ)": 5.02, "rev-vdW-DF2": 4.74, "RPBE": 3.92, "ωB97M-V": 5.21}, {"member": "β-PbF₂(111)", "note": "[Pb's share of the crystal] + 2 HNMe₂ → Pb(NMe₂)₂ + 2 HF. It doesn't depend on the face. Its own record lists a doubt.", "r²SCAN+rVV10": 4.31, "HSE06-D3(BJ)": 4.09, "rev-vdW-DF2": 3.94, "RPBE": 3.38, "ωB97M-V": 4.32}, {"member": "β-ZrF₄(-111)", "note": "[Zr's share of the crystal] + 2 HNMe₂ → ZrF₂(NMe₂)₂ + 2 HF. It doesn't depend on the face.", "r²SCAN+rVV10": 4.91, "HSE06-D3(BJ)": 4.47, "rev-vdW-DF2": 4.11, "RPBE": 2.86, "ωB97M-V": 4.97}, {"member": "β-ZrF₄(100)", "note": "[Zr's share of the crystal] + 2 HNMe₂ → ZrF₂(NMe₂)₂ + 2 HF. It doesn't depend on the face.", "r²SCAN+rVV10": 4.91, "HSE06-D3(BJ)": 4.47, "rev-vdW-DF2": 4.11, "RPBE": 2.86, "ωB97M-V": 4.97}, {"member": "β-ZrF₄(100) with one added ZrF₄ unit", "note": "[Zr's share of the crystal] + 2 HNMe₂ → ZrF₂(NMe₂)₂ + 2 HF. It doesn't depend on the face.", "r²SCAN+rVV10": 4.91, "HSE06-D3(BJ)": 4.47, "rev-vdW-DF2": 4.11, "RPBE": 2.86, "ωB97M-V": 4.97}], "agreement": {"margin": 0.03, "all methods but RPBE": {"on_each_member's_sign": {"agree": 28, "disagree": 0}, "on_each_pair's_order": {"agree": 337, "disagree": 15, "too_close_to_tell": 26}}, "all methods": {"on_each_member's_sign": {"agree": 28, "disagree": 0}, "on_each_pair's_order": {"agree": 316, "disagree": 36, "too_close_to_tell": 26}}, "HSE06-D3(BJ) against r²SCAN+rVV10": {"on_each_member's_sign": {"agree": 28, "disagree": 0}, "on_each_pair's_order": {"agree": 354, "disagree": 2, "too_close_to_tell": 22}, "mean_difference": -0.366, "mean_absolute_difference_as_percent_of_the_mean_size": 6.8, "mean_absolute_difference_in_changes_between_members_as_percent_of_their_mean_size": 9.3}, "rev-vdW-DF2 against r²SCAN+rVV10": {"on_each_member's_sign": {"agree": 28, "disagree": 0}, "on_each_pair's_order": {"agree": 340, "disagree": 8, "too_close_to_tell": 30}, "mean_difference": -0.776, "mean_absolute_difference_as_percent_of_the_mean_size": 14.4, "mean_absolute_difference_in_changes_between_members_as_percent_of_their_mean_size": 14.3}, "ωB97M-V against r²SCAN+rVV10": {"on_each_member's_sign": {"agree": 28, "disagree": 0}, "on_each_pair's_order": {"agree": 354, "disagree": 3, "too_close_to_tell": 21}, "mean_difference": -0.0332, "mean_absolute_difference_as_percent_of_the_mean_size": 2.7, "mean_absolute_difference_in_changes_between_members_as_percent_of_their_mean_size": 12.1}, "RPBE against r²SCAN+rVV10": {"on_each_member's_sign": {"agree": 28, "disagree": 0}, "on_each_pair's_order": {"agree": 328, "disagree": 29, "too_close_to_tell": 21}, "mean_difference": -1.67, "mean_absolute_difference_as_percent_of_the_mean_size": 31.1, "mean_absolute_difference_in_changes_between_members_as_percent_of_their_mean_size": 24.9}}}, {"quantity": "the energy to take up the last ligand from another reagent, in eV", "methods_and_checks": ["A model of a step in thermal atomic layer etching. Materials and reagents are varied systematically, so this pair needn't be a known or workable etch. Each value is the energy of its equation's right side less the left, so a large positive one is a very unfavourable step. What isn't in square brackets is a gas. Each gas is the one written molecule, though some would condense or form dimers, as those of Al and Ga do strongly. Plane-wave PAW DFT, with no zero-point terms. Learned potentials proposed the structures, r²SCAN+rVV10 converged them, and any other method is a single point on those. RPBE has no dispersion term, so can put a state that dispersion binds, as it does a large adsorbed molecule, far too high. This sort missed our check against the temperatures at which chlorosilanes and TiCl₄ begin to etch fluoride powders, which tests only an order. Over 17 cases, the energy of an atom's whole removal from one flat face in r²SCAN+rVV10 put 28 of 38 like pairs (74%) in the measured order, where the mark was 75% and chance gives 50%. Those cases rest on seven slabs, and no other ligand or sort of surface was tested. With two or more ligands on the atom, one search alone can miss a far lower form. "], "members": [{"member": "BaF₂(111)", "note": "[Ba with 1 NMe₂] + Ga(NMe₂)₃ → [Ba with 2 NMe₂] + GaF(NMe₂)₂. With 1 NMe₂, a ligand is mainly bonded to a neighbouring Ba atom.", "r²SCAN+rVV10": 1.4, "HSE06-D3(BJ)": 1.39, "rev-vdW-DF2": 1.46, "RPBE": 1.84, "ωB97M-V": 1.44}, {"member": "CaF₂(111)", "note": "[Ca with 1 NMe₂] + Ga(NMe₂)₃ → [Ca with 2 NMe₂] + GaF(NMe₂)₂. By a learned potential, the surface with 2 NMe₂ on its Ca atom and 2 F fewer is metastable by about 1.0 eV.", "r²SCAN+rVV10": 1.44, "HSE06-D3(BJ)": 1.38, "rev-vdW-DF2": 1.48, "RPBE": 1.84, "ωB97M-V": 1.48}, {"member": "CdF₂(111)", "note": "[Cd with 1 NMe₂] + Ga(NMe₂)₃ → [Cd with 2 NMe₂] + GaF(NMe₂)₂. By a learned potential, the surface with 2 NMe₂ on its Cd atom and 2 F fewer is metastable by about 2.3 eV.", "r²SCAN+rVV10": 0.41, "rev-vdW-DF2": 0.32, "RPBE": 0.7}, {"member": "CrF₃(01-12) at its fivefold site", "note": "[Cr with 1 NMe₂] + Ga(NMe₂)₃ → [Cr with 2 NMe₂] + GaF(NMe₂)₂. In r²SCAN+rVV10 another spin of the surface lies within 0.3 eV, which the other methods didn't calculate and may prefer. On the surface one NMe₂ is more a radical than an anion. In the surface with 1 NMe₂ on its Cr atom and 1 F fewer, the gap has all but closed in r²SCAN+rVV10, and the methods can differ much over that. HSE06-D3(BJ) and rev-vdW-DF2 are less sure here. Its own record lists a doubt.", "r²SCAN+rVV10": -0.13, "HSE06-D3(BJ)": 0.44, "rev-vdW-DF2": -0.06}, {"member": "GaF₃(01-12) at its fivefold site", "note": "[Ga with 1 NMe₂] + Ga(NMe₂)₃ → [Ga with 2 NMe₂] + GaF(NMe₂)₂. With 2 NMe₂, the Ga atom has moved 3.9 Å from its site, and is already partly removed. By a learned potential, the surface with 2 NMe₂ on its Ga atom and 2 F fewer is metastable by about 2.4 eV.", "r²SCAN+rVV10": -0.12, "HSE06-D3(BJ)": -0.22, "rev-vdW-DF2": -0.4}, {"member": "GaF₃(01-12) at its sixfold site", "note": "[Ga with 1 NMe₂] + Ga(NMe₂)₃ → [Ga with 2 NMe₂] + GaF(NMe₂)₂. With 2 NMe₂, the Ga atom has moved 3.2 Å from its site, and is already partly removed. By a learned potential, the surface with 2 NMe₂ on its Ga atom and 2 F fewer is metastable by about 1.8 eV.", "r²SCAN+rVV10": -0.41, "HSE06-D3(BJ)": -0.59, "rev-vdW-DF2": -0.71, "RPBE": -0.7, "ωB97M-V": -0.5}, {"member": "GaF₃(01-12) with one added GaF₃ unit", "note": "[Ga with 1 NMe₂] + Ga(NMe₂)₃ → [Ga with 2 NMe₂] + GaF(NMe₂)₂. By a learned potential, the surface with 1 NMe₂ on its Ga atom and 1 F fewer is metastable by about 1.0 eV.", "r²SCAN+rVV10": -1.0, "HSE06-D3(BJ)": -0.99, "rev-vdW-DF2": -1.05, "RPBE": -0.56, "ωB97M-V": -1.04}, {"member": "GaN(0001), with three F for every four top Ga atoms", "note": "[Ga with 1 NMe₂] + Ga(NMe₂)₃ → [Ga with 2 NMe₂] + GaF(NMe₂)₂. With 1 NMe₂, 5 of the surface's own F have gone to new sites, and that state's energy includes this, on which the methods can differ much. With 2 NMe₂, 6 of the surface's own F have gone to new sites, and that state's energy includes this, on which the methods can differ much. Its own record lists a doubt.", "r²SCAN+rVV10": -0.38, "rev-vdW-DF2": -0.34, "RPBE": 0.28, "ωB97M-V": -0.39}, {"member": "HfF₄(-111)", "note": "[Hf with 1 NMe₂] + Ga(NMe₂)₃ → [Hf with 2 NMe₂] + GaF(NMe₂)₂. By a learned potential, the surface with 2 NMe₂ on its Hf atom and 2 F fewer is metastable by about 0.4 eV. This slab ends otherwise than ZrF₄'s of the same face, with two terminal F on the site for one, so their difference isn't the element's.", "r²SCAN+rVV10": 0.2, "rev-vdW-DF2": 0.22, "RPBE": 0.4}, {"member": "HfF₄(100)", "note": "[Hf with 1 NMe₂] + Ga(NMe₂)₃ → [Hf with 2 NMe₂] + GaF(NMe₂)₂. By a learned potential, the surface with 2 NMe₂ on its Hf atom and 2 F fewer is metastable by about 0.3 eV.", "r²SCAN+rVV10": 0.26, "HSE06-D3(BJ)": 0.31, "rev-vdW-DF2": 0.31, "ωB97M-V": 0.22}, {"member": "HfF₄(100) with one added HfF₄ unit", "note": "[Hf with 1 NMe₂] + Ga(NMe₂)₃ → [Hf with 2 NMe₂] + GaF(NMe₂)₂. It starts from a rebuilt surface, 0.09 eV below the prepared one in r²SCAN+rVV10, in which the Hf atom has 6 F as neighbours. HSE06-D3(BJ), rev-vdW-DF2 and above all RPBE put the prepared surface below the rebuilt one, which shifts their values wherever only one side is rebuilt. With 1 NMe₂, the Hf atom has moved 2.2 Å from its place in the rebuilt surface. With 2 NMe₂, the Hf atom has moved 2.1 Å from its place in the rebuilt surface.", "r²SCAN+rVV10": -0.06, "HSE06-D3(BJ)": -0.06, "rev-vdW-DF2": -0.04, "RPBE": 0.33, "ωB97M-V": -0.07}, {"member": "InF₃(01-12)", "note": "[In with 1 NMe₂] + Ga(NMe₂)₃ → [In with 2 NMe₂] + GaF(NMe₂)₂.", "r²SCAN+rVV10": 0.1, "HSE06-D3(BJ)": 0.1, "rev-vdW-DF2": 0.07, "RPBE": 0.67, "ωB97M-V": 0.08}, {"member": "LaF₃(0001)", "note": "[La with 1 NMe₂] + Ga(NMe₂)₃ → [La with 2 NMe₂] + GaF(NMe₂)₂. By a learned potential, the surface with 2 NMe₂ on its La atom and 2 F fewer is metastable by about 0.5 eV.", "r²SCAN+rVV10": 1.01, "HSE06-D3(BJ)": 0.93, "RPBE": 1.45, "ωB97M-V": 1.05}, {"member": "MgF₂(110)", "note": "[Mg with 1 NMe₂] + Ga(NMe₂)₃ → [Mg with 2 NMe₂] + GaF(NMe₂)₂. With 2 NMe₂, the Mg atom has moved 3.4 Å from its site, and is already partly removed. By a learned potential, the surface with 2 NMe₂ on its Mg atom and 2 F fewer is metastable by about 0.8 eV.", "r²SCAN+rVV10": 1.89, "HSE06-D3(BJ)": 1.74, "rev-vdW-DF2": 1.75, "RPBE": 1.71, "ωB97M-V": 1.85}, {"member": "NiF₂(110)", "note": "[Ni with 1 NMe₂] + Ga(NMe₂)₃ → [Ni with 2 NMe₂] + GaF(NMe₂)₂. With 2 NMe₂, the Ni atom has moved 3.2 Å from its site, and is already partly removed. HSE06-D3(BJ), RPBE and rev-vdW-DF2 are less sure here. Its own record lists a doubt.", "r²SCAN+rVV10": 0.73, "HSE06-D3(BJ)": 0.74, "rev-vdW-DF2": 0.25, "RPBE": 0.39}, {"member": "ScF₃(100) at its fivefold site", "note": "[Sc with 1 NMe₂] + Ga(NMe₂)₃ → [Sc with 2 NMe₂] + GaF(NMe₂)₂. By a learned potential, the surface with 2 NMe₂ on its Sc atom and 2 F fewer is metastable by about 0.5 eV. Its own record lists a doubt.", "r²SCAN+rVV10": 0.79, "HSE06-D3(BJ)": 0.87, "rev-vdW-DF2": 0.9, "RPBE": 1.47, "ωB97M-V": 0.84}, {"member": "ScF₃(100) at its sixfold site", "note": "[Sc with 1 NMe₂] + Ga(NMe₂)₃ → [Sc with 2 NMe₂] + GaF(NMe₂)₂. By a learned potential, the surface with 2 NMe₂ on its Sc atom and 2 F fewer is metastable by about 0.2 eV. Its own record lists a doubt.", "r²SCAN+rVV10": 0.61, "HSE06-D3(BJ)": 0.62, "rev-vdW-DF2": 0.68, "RPBE": 1.12, "ωB97M-V": 0.65}, {"member": "SnF₄(001)", "note": "[Sn with 1 NMe₂] + Ga(NMe₂)₃ → [Sn with 2 NMe₂] + GaF(NMe₂)₂. By a learned potential, the surface with 2 NMe₂ on its Sn atom and 2 F fewer is metastable by about 1.8 eV.", "r²SCAN+rVV10": -0.27, "rev-vdW-DF2": -0.38}, {"member": "SrF₂(111)", "note": "[Sr with 1 NMe₂] + Ga(NMe₂)₃ → [Sr with 2 NMe₂] + GaF(NMe₂)₂.", "r²SCAN+rVV10": 1.46, "HSE06-D3(BJ)": 1.39, "rev-vdW-DF2": 1.49, "RPBE": 1.8, "ωB97M-V": 1.48}, {"member": "YF₃(010)", "note": "[Y with 1 NMe₂] + Ga(NMe₂)₃ → [Y with 2 NMe₂] + GaF(NMe₂)₂.", "r²SCAN+rVV10": 0.79, "HSE06-D3(BJ)": 0.77, "rev-vdW-DF2": 0.82, "RPBE": 1.35, "ωB97M-V": 0.8}, {"member": "ZnF₂(110)", "note": "[Zn with 1 NMe₂] + Ga(NMe₂)₃ → [Zn with 2 NMe₂] + GaF(NMe₂)₂. With 2 NMe₂, the Zn atom has moved 3.0 Å from its site, and is already partly removed. By a learned potential, the surface with 2 NMe₂ on its Zn atom and 2 F fewer is metastable by about 1.8 eV.", "r²SCAN+rVV10": 0.29, "HSE06-D3(BJ)": 0.04, "rev-vdW-DF2": -0.05, "RPBE": -0.4, "ωB97M-V": 0.31}, {"member": "amorphous AlF₃", "note": "[Al with 1 NMe₂] + Ga(NMe₂)₃ → [Al with 2 NMe₂] + GaF(NMe₂)₂. With 2 NMe₂, 1 of the surface's own F has gone to a new site, and that state's energy includes this, on which the methods can differ much. Its own record lists a doubt.", "r²SCAN+rVV10": -0.02, "HSE06-D3(BJ)": -0.08, "rev-vdW-DF2": 0.01, "RPBE": 0.53, "ωB97M-V": -0.08}, {"member": "amorphous AlOF", "note": "[Al with 1 NMe₂] + Ga(NMe₂)₃ → [Al with 2 NMe₂] + GaF(NMe₂)₂. It starts from a rebuilt surface, 0.21 eV below the prepared one in r²SCAN+rVV10, in which the Al atom has 4 F and 2 O as neighbours. An O and an F have also traded sites about 5 Å from that atom, which gives 0.05 eV of that gain. With 2 NMe₂, 1 of the surface's own O has changed site. That state's energy includes this, on which the methods can differ much. Its own record lists a doubt.", "r²SCAN+rVV10": 0.32, "HSE06-D3(BJ)": 0.27, "rev-vdW-DF2": 0.2, "RPBE": 0.45, "ωB97M-V": 0.26}, {"member": "amorphous Al₂O₃ with 7.2 F per nm²", "note": "[Al with 1 NMe₂] + Ga(NMe₂)₃ → [Al with 2 NMe₂] + GaF(NMe₂)₂. With 1 NMe₂, the Al atom has moved 3.0 Å from its site. With 2 NMe₂, the Al atom has moved 2.9 Å from its site. The whole face can rebuild to a lower form. Its own record lists a doubt.", "r²SCAN+rVV10": 0.33, "HSE06-D3(BJ)": 0.27, "rev-vdW-DF2": 0.31, "RPBE": 0.58, "ωB97M-V": 0.27}, {"member": "amorphous HfF₄", "note": "[Hf with 1 NMe₂] + Ga(NMe₂)₃ → [Hf with 2 NMe₂] + GaF(NMe₂)₂. Its own record lists a doubt.", "rev-vdW-DF2": 0.16, "RPBE": 0.69, "ωB97M-V": 0.09}, {"member": "amorphous HfOF₂", "note": "[Hf with 1 NMe₂] + Ga(NMe₂)₃ → [Hf with 2 NMe₂] + GaF(NMe₂)₂. It starts from a rebuilt surface, 0.24 eV below the prepared one in r²SCAN+rVV10, in which the Hf atom has moved 2.1 Å and has 6 F and 1 O as neighbours. With 1 NMe₂, 1 of the surface's own F has gone to a new site, and that state's energy includes this, on which the methods can differ much. With 2 NMe₂, 1 of the surface's own F has gone to a new site, and that state's energy includes this, on which the methods can differ much. Its own record lists a doubt.", "r²SCAN+rVV10": 0.0, "HSE06-D3(BJ)": -0.01, "rev-vdW-DF2": 0.06, "RPBE": 0.65, "ωB97M-V": -0.02}, {"member": "amorphous HfO₂ with 6.7 F per nm²", "note": "[Hf with 1 NMe₂] + Ga(NMe₂)₃ → [Hf with 2 NMe₂] + GaF(NMe₂)₂. It starts from a rebuilt surface, 0.21 eV below the prepared one in r²SCAN+rVV10, in which the Hf atom has 5 F and 1 O as neighbours. An O and an F beside that atom have traded sites. The whole face can rebuild to a lower form. Its own record lists a doubt.", "r²SCAN+rVV10": 0.18, "HSE06-D3(BJ)": 0.14, "RPBE": 0.61}, {"member": "amorphous ZrF₄", "note": "[Zr with 1 NMe₂] + Ga(NMe₂)₃ → [Zr with 2 NMe₂] + GaF(NMe₂)₂. By a learned potential, the surface with 2 NMe₂ on its Zr atom and 2 F fewer is metastable by about 0.6 eV. Its own record lists a doubt.", "r²SCAN+rVV10": 0.42, "HSE06-D3(BJ)": 0.37, "rev-vdW-DF2": 0.45, "RPBE": 1.05, "ωB97M-V": 0.46}, {"member": "fluorinated anatase TiO₂(101), with 10.3 F per nm²", "note": "[Ti with 1 NMe₂] + Ga(NMe₂)₃ → [Ti with 2 NMe₂] + GaF(NMe₂)₂. By a learned potential, the surface with 2 NMe₂ on its Ti atom and 2 F fewer is metastable by about 0.6 eV.", "r²SCAN+rVV10": 0.39, "HSE06-D3(BJ)": 0.32, "rev-vdW-DF2": 0.45, "RPBE": 1.28}, {"member": "fluorinated bixbyite In₂O₃(111), with 3.4 F per nm²", "note": "[In with 1 NMe₂] + Ga(NMe₂)₃ → [In with 2 NMe₂] + GaF(NMe₂)₂. By a learned potential, the surface with 2 NMe₂ on its In atom and 2 F fewer is metastable by about 0.9 eV.", "r²SCAN+rVV10": 0.45, "HSE06-D3(BJ)": 0.34, "rev-vdW-DF2": 0.4, "RPBE": 0.88, "ωB97M-V": 0.42}, {"member": "fluorinated bixbyite Y₂O₃(111), with 3.1 F per nm²", "note": "[Y with 1 NMe₂] + Ga(NMe₂)₃ → [Y with 2 NMe₂] + GaF(NMe₂)₂. By a learned potential, the surface with 2 NMe₂ on its Y atom and 2 F fewer is metastable by about 1.0 eV.", "r²SCAN+rVV10": 1.38, "HSE06-D3(BJ)": 1.27, "rev-vdW-DF2": 1.4, "RPBE": 1.87, "ωB97M-V": 1.39}, {"member": "fluorinated monoclinic HfO₂(-111), with 18.3 F per nm²", "note": "[Hf with 1 NMe₂] + Ga(NMe₂)₃ → [Hf with 2 NMe₂] + GaF(NMe₂)₂. It starts from a rebuilt surface, 1.19 eV below the prepared one in r²SCAN+rVV10, in which the Hf atom has already come out onto the surface, 6.3 Å from its site, and has 6 F as neighbours. An O and an F have also traded sites 8 Å from that atom, which gives 0.2 eV of that gain. With 1 NMe₂, 1 of the surface's own O has changed site. That state's energy includes this, on which the methods can differ much. With 1 NMe₂, the Hf atom has moved 6.5 Å from its place in the rebuilt surface. With 2 NMe₂, 1 of the surface's own O has changed site. That state's energy includes this, on which the methods can differ much. With 2 NMe₂, the Hf atom has sunk back towards the slab, which undoes part of the rebuilding. The whole face can rebuild to a lower form. Its own record lists a doubt.", "r²SCAN+rVV10": 0.18, "HSE06-D3(BJ)": 0.01, "rev-vdW-DF2": 0.13}, {"member": "fluorinated monoclinic ZrO₂(-111), with 18.0 F per nm²", "note": "[Zr with 1 NMe₂] + Ga(NMe₂)₃ → [Zr with 2 NMe₂] + GaF(NMe₂)₂. It starts from a rebuilt surface, 0.85 eV below the prepared one in r²SCAN+rVV10, in which the Zr atom has already come out onto the surface, 6.4 Å from its site, and has 6 F as neighbours. An O and an F have also traded sites 8 Å from that atom, which gives 0.2 eV of that gain. With 1 NMe₂, 1 of the surface's own O has changed site. That state's energy includes this, on which the methods can differ much. With 1 NMe₂, the Zr atom has moved 6.5 Å from its place in the rebuilt surface. With 2 NMe₂, 1 of the surface's own O has changed site. That state's energy includes this, on which the methods can differ much. With 2 NMe₂, the Zr atom has sunk back towards the slab, which undoes part of the rebuilding. The whole face can rebuild to a lower form. Its own record lists a doubt.", "r²SCAN+rVV10": 0.16, "HSE06-D3(BJ)": -0.1, "rev-vdW-DF2": 0.1, "ωB97M-V": 0.22}, {"member": "fluorinated rutile SnO₂(110), with 9.3 F per nm²", "note": "One of its states wasn't found as a sound minimum, though it may have one."}, {"member": "fluorinated wurtzite ZnO(10-10), with 11.9 F per nm²", "note": "[Zn with 1 NMe₂] + Ga(NMe₂)₃ → [Zn with 2 NMe₂] + GaF(NMe₂)₂. With 1 NMe₂, 1 of the surface's own O has changed site. That state's energy includes this, on which the methods can differ much. With 2 NMe₂, 1 of the surface's own O has changed site. That state's energy includes this, on which the methods can differ much. The whole face can rebuild to a lower form.", "r²SCAN+rVV10": -0.41, "HSE06-D3(BJ)": -0.64, "rev-vdW-DF2": -0.68, "RPBE": -0.78, "ωB97M-V": -0.44}, {"member": "fluorinated α-Al₂O₃(0001), with 10.2 F per nm²", "note": "[Al with 1 NMe₂] + Ga(NMe₂)₃ → [Al with 2 NMe₂] + GaF(NMe₂)₂. It starts from a rebuilt surface, 0.97 eV below the prepared one in r²SCAN+rVV10, in which the Al atom has moved 5.5 Å and has 3 F and 3 O as neighbours. Its own record lists a doubt.", "r²SCAN+rVV10": -0.19, "HSE06-D3(BJ)": -0.3, "rev-vdW-DF2": -0.2, "ωB97M-V": -0.27}, {"member": "fluorinated α-Al₂O₃(0001), with 15.3 F per nm²", "note": "[Al with 1 NMe₂] + Ga(NMe₂)₃ → [Al with 2 NMe₂] + GaF(NMe₂)₂. With 2 NMe₂, 1 of the surface's own O has changed site. That state's energy includes this, on which the methods can differ much. With 2 NMe₂, the Al atom has moved 2.7 Å from its site, and is already partly removed. By a learned potential, the surface with 2 NMe₂ on its Al atom and 2 F fewer is metastable by about 0.4 eV. Its own record lists a doubt.", "r²SCAN+rVV10": 1.96, "HSE06-D3(BJ)": 1.94, "rev-vdW-DF2": 1.58, "RPBE": 1.04, "ωB97M-V": 1.86}, {"member": "fluorinated β-Ga₂O₃(010), with 11.6 F per nm²", "note": "[Ga with 1 NMe₂] + Ga(NMe₂)₃ → [Ga with 2 NMe₂] + GaF(NMe₂)₂. By a learned potential, the surface with 2 NMe₂ on its Ga atom and 2 F fewer is metastable by about 0.2 eV. The whole face can rebuild to a lower form.", "r²SCAN+rVV10": -0.25, "HSE06-D3(BJ)": -0.26, "rev-vdW-DF2": -0.3, "ωB97M-V": -0.28}, {"member": "α-AlF₃(01-12) at its fivefold site", "note": "[Al with 1 NMe₂] + Ga(NMe₂)₃ → [Al with 2 NMe₂] + GaF(NMe₂)₂. By a learned potential, the surface with 2 NMe₂ on its Al atom and 2 F fewer is metastable by about 2.0 eV.", "r²SCAN+rVV10": 0.87, "HSE06-D3(BJ)": 0.92, "rev-vdW-DF2": 0.89, "ωB97M-V": 0.82}, {"member": "α-AlF₃(01-12) at its sixfold site", "note": "[Al with 1 NMe₂] + Ga(NMe₂)₃ → [Al with 2 NMe₂] + GaF(NMe₂)₂. By a learned potential, the surface with 2 NMe₂ on its Al atom and 2 F fewer is metastable by about 1.3 eV.", "r²SCAN+rVV10": 0.66, "HSE06-D3(BJ)": 0.65, "rev-vdW-DF2": 0.64, "RPBE": 1.28, "ωB97M-V": 0.49}, {"member": "α-AlF₃(01-12) with one added AlF₃ unit", "note": "[Al with 1 NMe₂] + Ga(NMe₂)₃ → [Al with 2 NMe₂] + GaF(NMe₂)₂. With 2 NMe₂, the Al atom has moved 3.5 Å from its site.", "r²SCAN+rVV10": -0.01, "HSE06-D3(BJ)": -0.02, "rev-vdW-DF2": 0.0, "RPBE": 0.49, "ωB97M-V": -0.07}, {"member": "α-AlF₃(11-20)", "note": "[Al with 1 NMe₂] + Ga(NMe₂)₃ → [Al with 2 NMe₂] + GaF(NMe₂)₂.", "r²SCAN+rVV10": 0.26, "HSE06-D3(BJ)": 0.3, "rev-vdW-DF2": 0.27, "RPBE": 0.78, "ωB97M-V": 0.19}, {"member": "β-PbF₂(111)", "note": "[Pb with 1 NMe₂] + Ga(NMe₂)₃ → [Pb with 2 NMe₂] + GaF(NMe₂)₂. With 2 NMe₂, 2 of the surface's own F have gone to new sites, and that state's energy includes this, on which the methods can differ much. With a first anionic ligand this site rebuilds locally, which in three cases gained only 0.1 to 0.2 eV in r²SCAN+rVV10. The other methods probably differ mostly over that, and not over the exchange. The vacancy rebuilds likewise. The whole face can rebuild to a lower form. Its own record lists a doubt.", "r²SCAN+rVV10": 0.5, "HSE06-D3(BJ)": 0.53, "rev-vdW-DF2": 0.74, "RPBE": 1.16, "ωB97M-V": 0.59}, {"member": "β-ZrF₄(-111)", "note": "[Zr with 1 NMe₂] + Ga(NMe₂)₃ → [Zr with 2 NMe₂] + GaF(NMe₂)₂. By a learned potential, the surface with 2 NMe₂ on its Zr atom and 2 F fewer is metastable by about 0.8 eV.", "r²SCAN+rVV10": 0.54, "HSE06-D3(BJ)": 0.52, "rev-vdW-DF2": 0.54, "ωB97M-V": 0.53}, {"member": "β-ZrF₄(100)", "note": "[Zr with 1 NMe₂] + Ga(NMe₂)₃ → [Zr with 2 NMe₂] + GaF(NMe₂)₂. By a learned potential, the surface with 2 NMe₂ on its Zr atom and 2 F fewer is metastable by about 0.3 eV.", "HSE06-D3(BJ)": 0.4, "rev-vdW-DF2": 0.41, "RPBE": 0.96, "ωB97M-V": 0.36}, {"member": "β-ZrF₄(100) with one added ZrF₄ unit", "note": "[Zr with 1 NMe₂] + Ga(NMe₂)₃ → [Zr with 2 NMe₂] + GaF(NMe₂)₂. It starts from a rebuilt surface, 0.06 eV below the prepared one in r²SCAN+rVV10, in which the Zr atom has 6 F as neighbours. HSE06-D3(BJ), rev-vdW-DF2 and above all RPBE put the prepared surface below the rebuilt one, which shifts their values wherever only one side is rebuilt. With 1 NMe₂, the Zr atom has moved 2.2 Å from its place in the rebuilt surface. With 2 NMe₂, the Zr atom has moved 2.1 Å from its place in the rebuilt surface.", "r²SCAN+rVV10": -0.05, "HSE06-D3(BJ)": -0.05, "rev-vdW-DF2": -0.03, "RPBE": 0.34, "ωB97M-V": -0.02}]}, {"quantity": "the energy of the whole removal from this site by that reagent, in eV", "methods_and_checks": ["A model of a step in thermal atomic layer etching. Materials and reagents are varied systematically, so this pair needn't be a known or workable etch. Each value is the energy of its equation's right side less the left, so a large positive one is a very unfavourable step. What isn't in square brackets is a gas. Each gas is the one written molecule, though some would condense or form dimers, as those of Al and Ga do strongly. Plane-wave PAW DFT, with no zero-point terms. Learned potentials proposed the structures, r²SCAN+rVV10 converged them, and any other method is a single point on those. RPBE has no dispersion term, so can put a state that dispersion binds, as it does a large adsorbed molecule, far too high. This sort missed our check against the temperatures at which chlorosilanes and TiCl₄ begin to etch fluoride powders, which tests only an order. Over 17 cases, the energy of an atom's whole removal from one flat face in r²SCAN+rVV10 put 28 of 38 like pairs (74%) in the measured order, where the mark was 75% and chance gives 50%. Those cases rest on seven slabs, and no other ligand or sort of surface was tested. With two or more ligands on the atom, one search alone can miss a far lower form. "], "members": [{"member": "BaF₂(111)", "note": "[surface] + 2 Ga(NMe₂)₃ → [vacancy] + Ba(NMe₂)₂ + 2 GaF(NMe₂)₂.", "r²SCAN+rVV10": 7.93, "HSE06-D3(BJ)": 7.78, "rev-vdW-DF2": 7.42, "RPBE": 5.9, "ωB97M-V": 8.27}, {"member": "CaF₂(111)", "note": "[surface] + 2 Ga(NMe₂)₃ → [vacancy] + Ca(NMe₂)₂ + 2 GaF(NMe₂)₂.", "r²SCAN+rVV10": 8.42, "HSE06-D3(BJ)": 8.33, "rev-vdW-DF2": 7.8, "RPBE": 6.28, "ωB97M-V": 8.64}, {"member": "CdF₂(111)", "note": "[surface] + 2 Ga(NMe₂)₃ → [vacancy] + Cd(NMe₂)₂ + 2 GaF(NMe₂)₂.", "r²SCAN+rVV10": 4.64, "HSE06-D3(BJ)": 4.08, "rev-vdW-DF2": 3.59, "RPBE": 2.05, "ωB97M-V": 4.69}, {"member": "CrF₃(01-12) at its fivefold site", "note": "[surface] + 2 Ga(NMe₂)₃ → [vacancy] + CrF(NMe₂)₂ + 2 GaF(NMe₂)₂. In r²SCAN+rVV10 the vacancy can heal by 1.5 eV. HSE06-D3(BJ) and rev-vdW-DF2 are less sure here. Its own record lists a doubt. ", "r²SCAN+rVV10": 5.66, "HSE06-D3(BJ)": 5.35, "rev-vdW-DF2": 4.16, "RPBE": 2.28}, {"member": "GaF₃(01-12) at its fivefold site", "note": "[surface] + 2 Ga(NMe₂)₃ → [vacancy] + 3 GaF(NMe₂)₂. In r²SCAN+rVV10 the vacancy can heal by 1.1 eV.", "r²SCAN+rVV10": 4.06, "HSE06-D3(BJ)": 3.54, "rev-vdW-DF2": 3.03, "RPBE": 1.44, "ωB97M-V": 3.87}, {"member": "GaF₃(01-12) at its sixfold site", "note": "[surface] + 2 Ga(NMe₂)₃ → [vacancy] + 3 GaF(NMe₂)₂. In r²SCAN+rVV10 the vacancy can heal by 1.0 eV.", "r²SCAN+rVV10": 3.97, "HSE06-D3(BJ)": 3.42, "rev-vdW-DF2": 2.92, "RPBE": 1.21, "ωB97M-V": 3.71}, {"member": "GaF₃(01-12) with one added GaF₃ unit", "note": "[surface] + 2 Ga(NMe₂)₃ → [vacancy] + 3 GaF(NMe₂)₂.", "r²SCAN+rVV10": 2.3, "HSE06-D3(BJ)": 1.79, "rev-vdW-DF2": 1.45, "RPBE": 0.1, "ωB97M-V": 2.12}, {"member": "HfF₄(-111)", "note": "[surface] + 2 Ga(NMe₂)₃ → [vacancy] + HfF₂(NMe₂)₂ + 2 GaF(NMe₂)₂. This slab ends otherwise than ZrF₄'s of the same face, with two terminal F on the site for one, so their difference isn't the element's.", "r²SCAN+rVV10": 3.75, "HSE06-D3(BJ)": 3.57, "rev-vdW-DF2": 3.13, "RPBE": 1.77, "ωB97M-V": 3.8}, {"member": "HfF₄(100)", "note": "[surface] + 2 Ga(NMe₂)₃ → [vacancy] + HfF₂(NMe₂)₂ + 2 GaF(NMe₂)₂.", "r²SCAN+rVV10": 4.43, "HSE06-D3(BJ)": 4.0, "rev-vdW-DF2": 3.47, "RPBE": 1.42, "ωB97M-V": 4.54}, {"member": "HfF₄(100) with one added HfF₄ unit", "note": "[surface] + 2 Ga(NMe₂)₃ → [vacancy] + HfF₂(NMe₂)₂ + 2 GaF(NMe₂)₂. It starts from a rebuilt surface, 0.09 eV below the prepared one in r²SCAN+rVV10, in which the Hf atom has 6 F as neighbours. HSE06-D3(BJ), rev-vdW-DF2 and above all RPBE put the prepared surface below the rebuilt one, which shifts their values wherever only one side is rebuilt.", "r²SCAN+rVV10": 3.0, "HSE06-D3(BJ)": 2.38, "rev-vdW-DF2": 2.04, "ωB97M-V": 3.12}, {"member": "InF₃(01-12)", "note": "[surface] + 2 Ga(NMe₂)₃ → [vacancy] + InF(NMe₂)₂ + 2 GaF(NMe₂)₂.", "r²SCAN+rVV10": 4.34, "HSE06-D3(BJ)": 3.89, "rev-vdW-DF2": 3.29, "RPBE": 1.8, "ωB97M-V": 4.23}, {"member": "LaF₃(0001)", "note": "[surface] + 2 Ga(NMe₂)₃ → [vacancy] + LaF(NMe₂)₂ + 2 GaF(NMe₂)₂.", "r²SCAN+rVV10": 7.87, "HSE06-D3(BJ)": 7.39, "rev-vdW-DF2": 6.89, "RPBE": 4.35, "ωB97M-V": 8.19}, {"member": "MgF₂(110)", "note": "[surface] + 2 Ga(NMe₂)₃ → [vacancy] + Mg(NMe₂)₂ + 2 GaF(NMe₂)₂. In r²SCAN+rVV10 the vacancy can heal by 1.0 eV.", "r²SCAN+rVV10": 7.65, "HSE06-D3(BJ)": 7.36, "rev-vdW-DF2": 6.85, "RPBE": 5.43, "ωB97M-V": 7.44}, {"member": "NiF₂(110)", "note": "[surface] + 2 Ga(NMe₂)₃ → [vacancy] + Ni(NMe₂)₂ + 2 GaF(NMe₂)₂. The Ni ion's spin changes, on which methods differ much. In r²SCAN+rVV10 the vacancy can heal by 0.9 eV. HSE06-D3(BJ), RPBE and rev-vdW-DF2 are less sure here. Its own record lists a doubt.", "r²SCAN+rVV10": 4.59, "HSE06-D3(BJ)": 4.51, "rev-vdW-DF2": 2.48, "RPBE": 1.1, "ωB97M-V": 5.14}, {"member": "ScF₃(100) at its fivefold site", "note": "[surface] + 2 Ga(NMe₂)₃ → [vacancy] + ScF(NMe₂)₂ + 2 GaF(NMe₂)₂. In r²SCAN+rVV10 the vacancy can heal by 0.5 eV. Its own record lists a doubt.", "r²SCAN+rVV10": 6.18, "HSE06-D3(BJ)": 6.65, "rev-vdW-DF2": 5.89, "RPBE": 5.41, "ωB97M-V": 6.34}, {"member": "ScF₃(100) at its sixfold site", "note": "[surface] + 2 Ga(NMe₂)₃ → [vacancy] + ScF(NMe₂)₂ + 2 GaF(NMe₂)₂. Its own record lists a doubt.", "r²SCAN+rVV10": 5.71, "HSE06-D3(BJ)": 6.2, "rev-vdW-DF2": 5.46, "RPBE": 5.03, "ωB97M-V": 5.84}, {"member": "SnF₄(001)", "note": "[surface] + 2 Ga(NMe₂)₃ → [vacancy] + SnF₂(NMe₂)₂ + 2 GaF(NMe₂)₂.", "r²SCAN+rVV10": 3.94, "HSE06-D3(BJ)": 3.35, "rev-vdW-DF2": 2.6, "RPBE": 0.67, "ωB97M-V": 3.63}, {"member": "SrF₂(111)", "note": "[surface] + 2 Ga(NMe₂)₃ → [vacancy] + Sr(NMe₂)₂ + 2 GaF(NMe₂)₂.", "r²SCAN+rVV10": 8.71, "HSE06-D3(BJ)": 8.56, "rev-vdW-DF2": 8.14, "RPBE": 6.63, "ωB97M-V": 8.91}, {"member": "YF₃(010)", "note": "[surface] + 2 Ga(NMe₂)₃ → [vacancy] + YF(NMe₂)₂ + 2 GaF(NMe₂)₂.", "r²SCAN+rVV10": 7.95, "HSE06-D3(BJ)": 7.33, "rev-vdW-DF2": 6.97, "RPBE": 4.59, "ωB97M-V": 8.16}, {"member": "ZnF₂(110)", "note": "[surface] + 2 Ga(NMe₂)₃ → [vacancy] + Zn(NMe₂)₂ + 2 GaF(NMe₂)₂. In r²SCAN+rVV10 the vacancy can heal by 0.7 eV.", "r²SCAN+rVV10": 3.8, "HSE06-D3(BJ)": 3.41, "rev-vdW-DF2": 2.85, "RPBE": 1.36, "ωB97M-V": 3.72}, {"member": "amorphous AlF₃", "note": "[surface] + 2 Ga(NMe₂)₃ → [vacancy] + AlF(NMe₂)₂ + 2 GaF(NMe₂)₂. Its own record lists a doubt.", "r²SCAN+rVV10": 4.93, "HSE06-D3(BJ)": 4.45, "rev-vdW-DF2": 4.21, "RPBE": 2.71, "ωB97M-V": 4.76}, {"member": "amorphous AlOF", "note": "[surface] + 2 Ga(NMe₂)₃ → [vacancy] + AlF(NMe₂)₂ + 2 GaF(NMe₂)₂. It starts from a rebuilt surface, 0.21 eV below the prepared one in r²SCAN+rVV10, in which the Al atom has 4 F and 2 O as neighbours. An O and an F have also traded sites about 5 Å from that atom, which gives 0.05 eV of that gain. Around the vacancy, 1 of the surface's own O has changed site. That state's energy includes this, on which the methods can differ much. In r²SCAN+rVV10 the vacancy can heal by 0.8 eV. Its own record lists a doubt.", "r²SCAN+rVV10": 6.11, "HSE06-D3(BJ)": 5.75, "rev-vdW-DF2": 5.12, "RPBE": 3.07, "ωB97M-V": 5.97}, {"member": "amorphous Al₂O₃ with 7.2 F per nm²", "note": "[surface] + 2 Ga(NMe₂)₃ → [vacancy] + AlF(NMe₂)₂ + 2 GaF(NMe₂)₂. The whole face can rebuild to a lower form. Its own record lists a doubt.", "r²SCAN+rVV10": 3.86, "HSE06-D3(BJ)": 3.73, "rev-vdW-DF2": 3.29, "RPBE": 2.03, "ωB97M-V": 3.71}, {"member": "amorphous HfF₄", "note": "[surface] + 2 Ga(NMe₂)₃ → [vacancy] + HfF₂(NMe₂)₂ + 2 GaF(NMe₂)₂. Its own record lists a doubt.", "r²SCAN+rVV10": 3.78, "HSE06-D3(BJ)": 3.5, "rev-vdW-DF2": 3.0, "RPBE": 1.32, "ωB97M-V": 3.91}, {"member": "amorphous HfOF₂", "note": "[surface] + 2 Ga(NMe₂)₃ → [vacancy] + HfF₂(NMe₂)₂ + 2 GaF(NMe₂)₂. It starts from a rebuilt surface, 0.24 eV below the prepared one in r²SCAN+rVV10, in which the Hf atom has moved 2.1 Å and has 6 F and 1 O as neighbours. Its own record lists a doubt.", "r²SCAN+rVV10": 3.98, "HSE06-D3(BJ)": 3.42, "rev-vdW-DF2": 3.03, "ωB97M-V": 4.14}, {"member": "amorphous HfO₂ with 6.7 F per nm²", "note": "[surface] + 2 Ga(NMe₂)₃ → [vacancy] + HfF₂(NMe₂)₂ + 2 GaF(NMe₂)₂. It starts from a rebuilt surface, 0.21 eV below the prepared one in r²SCAN+rVV10, in which the Hf atom has 5 F and 1 O as neighbours. An O and an F beside that atom have traded sites. Around the vacancy, 1 of the surface's own O has changed site. That state's energy includes this, on which the methods can differ much. The whole face can rebuild to a lower form. Its own record lists a doubt.", "r²SCAN+rVV10": 5.31, "HSE06-D3(BJ)": 5.04, "rev-vdW-DF2": 4.41, "RPBE": 2.58, "ωB97M-V": 5.51}, {"member": "amorphous ZrF₄", "note": "[surface] + 2 Ga(NMe₂)₃ → [vacancy] + ZrF₂(NMe₂)₂ + 2 GaF(NMe₂)₂. Its own record lists a doubt.", "HSE06-D3(BJ)": 3.55, "rev-vdW-DF2": 3.23, "RPBE": 2.0, "ωB97M-V": 3.92}, {"member": "fluorinated anatase TiO₂(101), with 10.3 F per nm²", "note": "[surface] + 2 Ga(NMe₂)₃ → [vacancy] + TiF₂(NMe₂)₂ + 2 GaF(NMe₂)₂. Around the vacancy, 1 of the surface's own O has changed site. That state's energy includes this, on which the methods can differ much.", "r²SCAN+rVV10": 3.83, "rev-vdW-DF2": 3.09, "RPBE": 1.27, "ωB97M-V": 3.88}, {"member": "fluorinated bixbyite In₂O₃(111), with 3.4 F per nm²", "note": "[surface] + 2 Ga(NMe₂)₃ → [vacancy] + InF(NMe₂)₂ + 2 GaF(NMe₂)₂.", "r²SCAN+rVV10": 6.14, "HSE06-D3(BJ)": 5.65, "rev-vdW-DF2": 4.98, "RPBE": 3.19, "ωB97M-V": 6.23}, {"member": "fluorinated bixbyite Y₂O₃(111), with 3.1 F per nm²", "note": "[surface] + 2 Ga(NMe₂)₃ → [vacancy] + YF(NMe₂)₂ + 2 GaF(NMe₂)₂.", "r²SCAN+rVV10": 9.95, "HSE06-D3(BJ)": 9.67, "rev-vdW-DF2": 9.04, "RPBE": 6.92, "ωB97M-V": 10.35}, {"member": "fluorinated monoclinic HfO₂(-111), with 18.3 F per nm²", "note": "[surface] + 2 Ga(NMe₂)₃ → [vacancy] + HfF₂(NMe₂)₂ + 2 GaF(NMe₂)₂. It starts from a rebuilt surface, 1.19 eV below the prepared one in r²SCAN+rVV10, in which the Hf atom has already come out onto the surface, 6.3 Å from its site, and has 6 F as neighbours. An O and an F have also traded sites 8 Å from that atom, which gives 0.2 eV of that gain. The whole face can rebuild to a lower form. Its own record lists a doubt.", "r²SCAN+rVV10": 3.56, "HSE06-D3(BJ)": 3.36, "rev-vdW-DF2": 2.97, "RPBE": 1.64, "ωB97M-V": 3.72}, {"member": "fluorinated monoclinic ZrO₂(-111), with 18.0 F per nm²", "note": "[surface] + 2 Ga(NMe₂)₃ → [vacancy] + ZrF₂(NMe₂)₂ + 2 GaF(NMe₂)₂. It starts from a rebuilt surface, 0.85 eV below the prepared one in r²SCAN+rVV10, in which the Zr atom has already come out onto the surface, 6.4 Å from its site, and has 6 F as neighbours. An O and an F have also traded sites 8 Å from that atom, which gives 0.2 eV of that gain. The whole face can rebuild to a lower form. Its own record lists a doubt.", "r²SCAN+rVV10": 3.5, "HSE06-D3(BJ)": 3.29, "rev-vdW-DF2": 2.93, "RPBE": 1.55, "ωB97M-V": 3.65}, {"member": "fluorinated rutile SnO₂(110), with 9.3 F per nm²", "note": "[surface] + 2 Ga(NMe₂)₃ → [vacancy] + SnF₂(NMe₂)₂ + 2 GaF(NMe₂)₂. Its own record lists a doubt.", "r²SCAN+rVV10": 5.33, "HSE06-D3(BJ)": 5.04, "rev-vdW-DF2": 4.01, "RPBE": 1.87, "ωB97M-V": 5.32}, {"member": "fluorinated wurtzite ZnO(10-10), with 11.9 F per nm²", "note": "[surface] + 2 Ga(NMe₂)₃ → [vacancy] + Zn(NMe₂)₂ + 2 GaF(NMe₂)₂. Around the vacancy, 1 of the surface's own O has changed site. That state's energy includes this, on which the methods can differ much. The whole face can rebuild to a lower form.", "r²SCAN+rVV10": 2.53, "rev-vdW-DF2": 1.97, "RPBE": 0.94, "ωB97M-V": 2.54}, {"member": "fluorinated α-Al₂O₃(0001), with 10.2 F per nm²", "note": "[surface] + 2 Ga(NMe₂)₃ → [vacancy] + AlF(NMe₂)₂ + 2 GaF(NMe₂)₂. It starts from a rebuilt surface, 0.97 eV below the prepared one in r²SCAN+rVV10, in which the Al atom has moved 5.5 Å and has 3 F and 3 O as neighbours. Its own record lists a doubt.", "r²SCAN+rVV10": 5.0, "HSE06-D3(BJ)": 4.8, "rev-vdW-DF2": 4.41, "RPBE": 3.14, "ωB97M-V": 4.86}, {"member": "fluorinated α-Al₂O₃(0001), with 15.3 F per nm²", "note": "[surface] + 2 Ga(NMe₂)₃ → [vacancy] + AlF(NMe₂)₂ + 2 GaF(NMe₂)₂. Its own record lists a doubt.", "r²SCAN+rVV10": 5.4, "HSE06-D3(BJ)": 5.12, "rev-vdW-DF2": 4.53, "RPBE": 2.73, "ωB97M-V": 5.23}, {"member": "fluorinated β-Ga₂O₃(010), with 11.6 F per nm²", "note": "[surface] + 2 Ga(NMe₂)₃ → [vacancy] + 3 GaF(NMe₂)₂. In r²SCAN+rVV10 the vacancy can heal by 1.2 eV. The whole face can rebuild to a lower form.", "r²SCAN+rVV10": 4.27, "HSE06-D3(BJ)": 3.66, "rev-vdW-DF2": 3.28, "RPBE": 1.37, "ωB97M-V": 4.23}, {"member": "α-AlF₃(01-12) at its fivefold site", "note": "[surface] + 2 Ga(NMe₂)₃ → [vacancy] + AlF(NMe₂)₂ + 2 GaF(NMe₂)₂. In r²SCAN+rVV10 the vacancy can heal by 0.7 eV.", "r²SCAN+rVV10": 6.24, "HSE06-D3(BJ)": 5.75, "rev-vdW-DF2": 5.28, "RPBE": 3.52, "ωB97M-V": 6.02}, {"member": "α-AlF₃(01-12) at its sixfold site", "note": "[surface] + 2 Ga(NMe₂)₃ → [vacancy] + AlF(NMe₂)₂ + 2 GaF(NMe₂)₂. In r²SCAN+rVV10 the vacancy can heal by 0.8 eV.", "r²SCAN+rVV10": 6.3, "HSE06-D3(BJ)": 5.82, "rev-vdW-DF2": 5.34, "RPBE": 3.6, "ωB97M-V": 6.08}, {"member": "α-AlF₃(01-12) with one added AlF₃ unit", "note": "[surface] + 2 Ga(NMe₂)₃ → [vacancy] + AlF(NMe₂)₂ + 2 GaF(NMe₂)₂.", "r²SCAN+rVV10": 4.05, "HSE06-D3(BJ)": 3.71, "rev-vdW-DF2": 3.38, "RPBE": 2.1, "ωB97M-V": 3.87}, {"member": "α-AlF₃(11-20)", "note": "[surface] + 2 Ga(NMe₂)₃ → [vacancy] + AlF(NMe₂)₂ + 2 GaF(NMe₂)₂. In r²SCAN+rVV10 the vacancy can heal by 0.9 eV.", "r²SCAN+rVV10": 4.82, "HSE06-D3(BJ)": 4.42, "rev-vdW-DF2": 4.05, "RPBE": 2.52, "ωB97M-V": 4.61}, {"member": "β-PbF₂(111)", "note": "[surface] + 2 Ga(NMe₂)₃ → [vacancy] + Pb(NMe₂)₂ + 2 GaF(NMe₂)₂. With a first anionic ligand this site rebuilds locally, which in three cases gained only 0.1 to 0.2 eV in r²SCAN+rVV10. The other methods probably differ mostly over that, and not over the exchange. The vacancy rebuilds likewise. The whole face can rebuild to a lower form. Its own record lists a doubt.", "r²SCAN+rVV10": 3.11, "HSE06-D3(BJ)": 3.47, "rev-vdW-DF2": 3.58, "RPBE": 3.09, "ωB97M-V": 3.29}, {"member": "β-ZrF₄(-111)", "note": "[surface] + 2 Ga(NMe₂)₃ → [vacancy] + ZrF₂(NMe₂)₂ + 2 GaF(NMe₂)₂.", "r²SCAN+rVV10": 3.59, "HSE06-D3(BJ)": 3.24, "rev-vdW-DF2": 2.86, "RPBE": 1.18, "ωB97M-V": 3.69}, {"member": "β-ZrF₄(100)", "note": "[surface] + 2 Ga(NMe₂)₃ → [vacancy] + ZrF₂(NMe₂)₂ + 2 GaF(NMe₂)₂.", "r²SCAN+rVV10": 4.3, "HSE06-D3(BJ)": 3.92, "rev-vdW-DF2": 3.4, "RPBE": 1.31, "ωB97M-V": 4.44}, {"member": "β-ZrF₄(100) with one added ZrF₄ unit", "note": "[surface] + 2 Ga(NMe₂)₃ → [vacancy] + ZrF₂(NMe₂)₂ + 2 GaF(NMe₂)₂. It starts from a rebuilt surface, 0.06 eV below the prepared one in r²SCAN+rVV10, in which the Zr atom has 6 F as neighbours. HSE06-D3(BJ), rev-vdW-DF2 and above all RPBE put the prepared surface below the rebuilt one, which shifts their values wherever only one side is rebuilt.", "r²SCAN+rVV10": 2.94, "HSE06-D3(BJ)": 2.36, "rev-vdW-DF2": 2.05, "ωB97M-V": 3.07}]}]}